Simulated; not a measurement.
{"material": "C in Rh at 550 K", "family": "solutes at the grain boundaries of liners, plugs and other chip metals", "design": {"metal": "Rh", "solute": "C", "kelvin": 550}, "subject": "A solute's segregation to high-angle grain boundaries of a metal", "method": "The DFT code: r²SCAN with PAW at 420 eV and Gaussian smearing of 0.2 eV, extrapolated to none, with spin where the host is Co, and a starting spin on solutes that may keep one. One solute lies in a crystal of 96 to 128 atoms, or at one of three high-angle boundaries in a periodic bicrystal of 80 to 112. The learned potential PET-OMat (or PET-MAD, for Ti, and for O and F in Co, Mo and W) picks up to four sites at each, and DFT relaxes them. The boundaries' widths, the harmonic vibrations and the thermal expansion come from such a potential. White and Coghlan's isotherm combines the sites. Each energy is corrected, from DFT's stress, for the strain that the cell would release if the grain could swell or the boundary widen. The boundary's stiffness is the potential's.", "check_against_measurements": {"summary": "No usable free energy of one solute was found measured in any of these metals, so the checks are on others. On fourteen pairs in Cu, Ni, Al, Pt and Nb, the change between two solutes was 0.28 eV off, against 0.46 for predicting no change, and on ten in Fe it was 0.55 against 0.35, mostly since P and S were 1.1 and 0.7 eV too strong, with nearly every large change in the right direction. The measured values were about 0.6 of ours, so the error grows with the strength. Four pairs in hcp metals were checked, which is too few for a verdict. Ca and Y in Mg (−0.37 and −0.25 eV) were near the −0.32 and −0.27 that we derived from single boundaries' profiles (Mouhib 2024, whose own value from the peak is about −0.16, and Robson 2016). Co and Cr in Zr were too strong by 1.2 and 0.5 eV, against tracer diffusion's −0.07 and 0 (Corvalán Moya 2007), and the cause is unchecked. In an as-grown Ru film, which needn't be at equilibrium, one impurity that segregates in our calculation wasn't enriched at the boundaries (Wang and co-workers). Nothing checks the deepest site or the added volume, and the clean boundaries' energies, which the reports print, failed a check against hot metals, by threefold in W and Mo.", "properties": {"free energy of segregation to the boundaries": {"bar": "unchecked", "least_change_taken_as_resolved": "0.7 eV"}}, "failed": {"a clean boundary's energy": "an error in a change of 0.60 in the logarithm, against a bar of 0.30 and 0.50 for predicting no change"}}, "limits": "Three ordered boundaries stand for a polycrystal's. The sites fill independently, so solutes neither attract nor repel one another, beyond their own images 5 to 10 Å away. Whether the solute would dissolve or precipitate isn't tested. A site is set aside if the boundary rebuilds around it and stays so without the solute. In the small cell one grain can slide about 1 Å towards a solute. Such sites are kept, and their number is rough. A solute with no preference comes out near −0.05 eV, since the sites that are counted can make several monolayers. The boundaries in Ti, hcp Co and Au include twins or other boundaries of low energy, since some that are more general rebuild in the potential. r²SCAN in the DFT code gives hcp Co a fault of −75 mJ/m², against a measured 27 (Korner 1983), and magnetises Pd, which is held nonmagnetic here. The causes are unchecked. A solute with spin starts from one state in each cell, and no lower one is sought. In test cells of non-magnetic metals, of which only Cu's had a grain boundary, other starts lowered none by more than 0.13 eV, except Co in Au (0.7 eV). At the twist boundaries of Ti and hcp Co, the k-mesh lacks some of the cell's symmetry along its long axis, which the DFT code may warn of. The effect wasn't measured.", "values": [{"property": "volume that one dissolved atom adds", "value": 8.198, "unit": "Å³"}, {"property": "free energy of segregation to the boundaries", "value": -0.629, "unit": "eV"}, {"property": "segregation energy at the deepest site that was calculated", "value": -1.012, "unit": "eV"}], "free_energy_of_segregation_eV_by_kelvin": {"400": -0.608, "500": -0.622, "600": -0.637, "700": -0.654, "800": -0.67, "900": -0.687}, "report": "Rh is fcc here, with a = 3.800 Å and a bulk modulus of 282 GPa.\nIn the grain, C (interstitial, 6 neighbours at 2.00 Å and the next at 3.34) changes the volume by +8.20 Å³, or +60% of one Rh atom's. The learned potential PET-OMat relaxed that cell, and r²SCAN's forces on it were too small to ask for a further step.\nThe energy to move one C from the grain to each site, without vibrations, so that a negative one attracts it. The learned potential PET-OMat picked and first relaxed these sites, and r²SCAN in the DFT code relaxed them further wherever its forces asked for that. A site's number names a place in that clean boundary, and is the same for every solute in this metal. Its count can take in other sites that are nearly alike.\n  Σ5(210) tilt, clean 1.48 J/m² at 0 K:\n    -1.01 eV, counted as 6.2 sites/nm² (interstitial, 6 neighbours at 2.00–2.12 Å and the next at 3.44)\n    -0.51 eV, counted as 12.4 sites/nm² (interstitial, 6 neighbours at 1.99–2.10 Å and the next at 3.23)\n    -0.46 eV, counted as 6.2 sites/nm² (interstitial, 5 neighbours at 1.93–2.10 Å and the next at 3.10)\n  Σ9(221) tilt, clean 1.19 J/m² at 0 K:\n    -0.61 eV, counted as 9.2 sites/nm² (interstitial, with like sites only 2.69 Å apart, 5 neighbours at 1.97–2.02 Å and the next at 3.06)\n    -0.41 eV, counted as 9.2 sites/nm² (interstitial, with like sites only 2.69 Å apart, 6 neighbours at 2.07–2.16 Å and the next at 2.82)\n    -0.16 eV, counted as 9.2 sites/nm² (interstitial, with like sites only 2.69 Å apart, 6 neighbours at 2.00–2.03 Å and the next at 3.23)\n  Σ5(100) twist, clean 1.22 J/m² at 0 K:\n    -0.54 eV, counted as 11.1 sites/nm² (interstitial, with like sites only 2.62 Å apart, 5 neighbours at 1.98–2.06 Å and the next at 2.45)\n    -0.40 eV, counted as 5.5 sites/nm² (interstitial, 6 neighbours at 1.99–2.04 Å and the next at 3.35)\n    -0.16 eV, counted as 2.8 sites/nm² (interstitial, 6 neighbours at 1.98–2.00 Å and the next at 3.36)\nTo the three boundaries together, at 550 K and a quarter of a monolayer, the free energy of segregation is -0.63 eV. It would be -0.58 without the vibrations and thermal expansion, which are the learned potential's, on the structures that it relaxed.", "cells": [{"cell": "clean grain", "k_mesh": [6, 6, 6], "energy_eV": -692849.3279165209, "stress_GPa": [[-0.2297, 0.0, -0.0], [0.0, -0.2297, 0.0], [-0.0, 0.0, -0.2297]], "total_site_moment_bohr_magnetons": 0.0, "start_made_by": "the ideal lattice", "start_angstrom": {"symbols": ["Rh", "Rh", "Rh", "Rh", "Rh", "Rh", "Rh", "Rh", "Rh", "Rh", "Rh", "Rh", "Rh", "Rh", "Rh", "Rh", "Rh", "Rh", "Rh", "Rh", "Rh", "Rh", "Rh", "Rh", "Rh", "Rh", "Rh", "Rh", "Rh", "Rh", "Rh", "Rh", "Rh", "Rh", "Rh", "Rh", "Rh", "Rh", "Rh", "Rh", "Rh", "Rh", "Rh", "Rh", "Rh", "Rh", "Rh", "Rh", "Rh", "Rh", "Rh", "Rh", "Rh", "Rh", "Rh", "Rh", "Rh", "Rh", "Rh", "Rh", "Rh", "Rh", "Rh", "Rh", "Rh", "Rh", "Rh", "Rh", "Rh", "Rh", "Rh", "Rh", "Rh", "Rh", "Rh", "Rh", "Rh", "Rh", "Rh", "Rh", "Rh", "Rh", "Rh", "Rh", "Rh", "Rh", "Rh", "Rh", "Rh", "Rh", "Rh", "Rh", "Rh", "Rh", "Rh", "Rh", "Rh", "Rh", "Rh", "Rh", "Rh", "Rh", "Rh", "Rh", "Rh", "Rh", "Rh", "Rh"], "cell": [[11.3991, 0.0, 0.0], [0.0, 11.3991, 0.0], [0.0, 0.0, 11.3991]], "positions": [[0.0, 0.0, 0.0], [0.0, 1.89985, 1.89985], [1.89985, 0.0, 1.89985], [1.89985, 1.89985, 0.0], [0.0, 0.0, 3.7997], [0.0, 1.89985, 5.69955], [1.89985, 0.0, 5.69955], [1.89985, 1.89985, 3.7997], [0.0, 0.0, 7.5994], [0.0, 1.89985, 9.49925], [1.89985, 0.0, 9.49925], [1.89985, 1.89985, 7.5994], [0.0, 3.7997, 0.0], [0.0, 5.69955, 1.89985], [1.89985, 3.7997, 1.89985], [1.89985, 5.69955, 0.0], [0.0, 3.7997, 3.7997], [0.0, 5.69955, 5.69955], [1.89985, 3.7997, 5.69955], [1.89985, 5.69955, 3.7997], [0.0, 3.7997, 7.5994], [0.0, 5.69955, 9.49925], [1.89985, 3.7997, 9.49925], [1.89985, 5.69955, 7.5994], [0.0, 7.5994, 0.0], [0.0, 9.49925, 1.89985], [1.89985, 7.5994, 1.89985], [1.89985, 9.49925, 0.0], [0.0, 7.5994, 3.7997], [0.0, 9.49925, 5.69955], [1.89985, 7.5994, 5.69955], [1.89985, 9.49925, 3.7997], [0.0, 7.5994, 7.5994], [0.0, 9.49925, 9.49925], [1.89985, 7.5994, 9.49925], [1.89985, 9.49925, 7.5994], [3.7997, 0.0, 0.0], [3.7997, 1.89985, 1.89985], [5.69955, 0.0, 1.89985], [5.69955, 1.89985, 0.0], [3.7997, 0.0, 3.7997], [3.7997, 1.89985, 5.69955], [5.69955, 0.0, 5.69955], [5.69955, 1.89985, 3.7997], [3.7997, 0.0, 7.5994], [3.7997, 1.89985, 9.49925], [5.69955, 0.0, 9.49925], [5.69955, 1.89985, 7.5994], [3.7997, 3.7997, 0.0], [3.7997, 5.69955, 1.89985], [5.69955, 3.7997, 1.89985], [5.69955, 5.69955, 0.0], [3.7997, 3.7997, 3.7997], [3.7997, 5.69955, 5.69955], [5.69955, 3.7997, 5.69955], [5.69955, 5.69955, 3.7997], [3.7997, 3.7997, 7.5994], [3.7997, 5.69955, 9.49925], [5.69955, 3.7997, 9.49925], [5.69955, 5.69955, 7.5994], [3.7997, 7.5994, 0.0], [3.7997, 9.49925, 1.89985], [5.69955, 7.5994, 1.89985], [5.69955, 9.49925, 0.0], [3.7997, 7.5994, 3.7997], [3.7997, 9.49925, 5.69955], [5.69955, 7.5994, 5.69955], [5.69955, 9.49925, 3.7997], [3.7997, 7.5994, 7.5994], [3.7997, 9.49925, 9.49925], [5.69955, 7.5994, 9.49925], [5.69955, 9.49925, 7.5994], [7.5994, 0.0, 0.0], [7.5994, 1.89985, 1.89985], [9.49925, 0.0, 1.89985], [9.49925, 1.89985, 0.0], [7.5994, 0.0, 3.7997], [7.5994, 1.89985, 5.69955], [9.49925, 0.0, 5.69955], [9.49925, 1.89985, 3.7997], [7.5994, 0.0, 7.5994], [7.5994, 1.89985, 9.49925], [9.49925, 0.0, 9.49925], [9.49925, 1.89985, 7.5994], [7.5994, 3.7997, 0.0], [7.5994, 5.69955, 1.89985], [9.49925, 3.7997, 1.89985], [9.49925, 5.69955, 0.0], [7.5994, 3.7997, 3.7997], [7.5994, 5.69955, 5.69955], [9.49925, 3.7997, 5.69955], [9.49925, 5.69955, 3.7997], [7.5994, 3.7997, 7.5994], [7.5994, 5.69955, 9.49925], [9.49925, 3.7997, 9.49925], [9.49925, 5.69955, 7.5994], [7.5994, 7.5994, 0.0], [7.5994, 9.49925, 1.89985], [9.49925, 7.5994, 1.89985], [9.49925, 9.49925, 0.0], [7.5994, 7.5994, 3.7997], [7.5994, 9.49925, 5.69955], [9.49925, 7.5994, 5.69955], [9.49925, 9.49925, 3.7997], [7.5994, 7.5994, 7.5994], [7.5994, 9.49925, 9.49925], [9.49925, 7.5994, 9.49925], [9.49925, 9.49925, 7.5994]]}, "relaxed_by_dft_angstrom": {"symbols": ["Rh", "Rh", "Rh", "Rh", "Rh", "Rh", "Rh", "Rh", "Rh", "Rh", "Rh", "Rh", "Rh", "Rh", "Rh", "Rh", "Rh", "Rh", "Rh", "Rh", "Rh", "Rh", "Rh", "Rh", "Rh", "Rh", "Rh", "Rh", "Rh", "Rh", "Rh", "Rh", "Rh", "Rh", "Rh", "Rh", "Rh", "Rh", "Rh", "Rh", "Rh", "Rh", "Rh", "Rh", "Rh", "Rh", "Rh", "Rh", "Rh", "Rh", "Rh", "Rh", "Rh", "Rh", "Rh", "Rh", "Rh", "Rh", "Rh", "Rh", "Rh", "Rh", "Rh", "Rh", "Rh", "Rh", "Rh", "Rh", "Rh", "Rh", "Rh", "Rh", "Rh", "Rh", "Rh", "Rh", "Rh", "Rh", "Rh", "Rh", "Rh", "Rh", "Rh", "Rh", "Rh", "Rh", "Rh", "Rh", "Rh", "Rh", "Rh", "Rh", "Rh", "Rh", "Rh", "Rh", "Rh", "Rh", "Rh", "Rh", "Rh", "Rh", "Rh", "Rh", "Rh", "Rh", "Rh", "Rh"], "cell": [[11.3991, 0.0, 0.0], [0.0, 11.3991, 0.0], [0.0, 0.0, 11.3991]], "positions": [[-0.0, -0.0, -0.0], [-0.0, 1.89985, 1.89985], [1.89985, -0.0, 1.89985], [1.89985, 1.89985, -0.0], [-0.0, -0.0, 3.7997], [-0.0, 1.89985, 5.69955], [1.89985, -0.0, 5.69955], [1.89985, 1.89985, 3.7997], [-0.0, -0.0, 7.5994], [-0.0, 1.89985, 9.49925], [1.89985, -0.0, 9.49925], [1.89985, 1.89985, 7.5994], [-0.0, 3.7997, -0.0], [-0.0, 5.69955, 1.89985], [1.89985, 3.7997, 1.89985], [1.89985, 5.69955, -0.0], [-0.0, 3.7997, 3.7997], [-0.0, 5.69955, 5.69955], [1.89985, 3.7997, 5.69955], [1.89985, 5.69955, 3.7997], [-0.0, 3.7997, 7.5994], [-0.0, 5.69955, 9.49925], [1.89985, 3.7997, 9.49925], [1.89985, 5.69955, 7.5994], [-0.0, 7.5994, -0.0], [-0.0, 9.49925, 1.89985], [1.89985, 7.5994, 1.89985], [1.89985, 9.49925, -0.0], [-0.0, 7.5994, 3.7997], [-0.0, 9.49925, 5.69955], [1.89985, 7.5994, 5.69955], [1.89985, 9.49925, 3.7997], [-0.0, 7.5994, 7.5994], [-0.0, 9.49925, 9.49925], [1.89985, 7.5994, 9.49925], [1.89985, 9.49925, 7.5994], [3.7997, -0.0, -0.0], [3.7997, 1.89985, 1.89985], [5.69955, -0.0, 1.89985], [5.69955, 1.89985, -0.0], [3.7997, -0.0, 3.7997], [3.7997, 1.89985, 5.69955], [5.69955, -0.0, 5.69955], [5.69955, 1.89985, 3.7997], [3.7997, -0.0, 7.5994], [3.7997, 1.89985, 9.49925], [5.69955, -0.0, 9.49925], [5.69955, 1.89985, 7.5994], [3.7997, 3.7997, -0.0], [3.7997, 5.69955, 1.89985], [5.69955, 3.7997, 1.89985], [5.69955, 5.69955, -0.0], [3.7997, 3.7997, 3.7997], [3.7997, 5.69955, 5.69955], [5.69955, 3.7997, 5.69955], [5.69955, 5.69955, 3.7997], [3.7997, 3.7997, 7.5994], [3.7997, 5.69955, 9.49925], [5.69955, 3.7997, 9.49925], [5.69955, 5.69955, 7.5994], [3.7997, 7.5994, -0.0], [3.7997, 9.49925, 1.89985], [5.69955, 7.5994, 1.89985], [5.69955, 9.49925, -0.0], [3.7997, 7.5994, 3.7997], [3.7997, 9.49925, 5.69955], [5.69955, 7.5994, 5.69955], [5.69955, 9.49925, 3.7997], [3.7997, 7.5994, 7.5994], [3.7997, 9.49925, 9.49925], [5.69955, 7.5994, 9.49925], [5.69955, 9.49925, 7.5994], [7.5994, -0.0, -0.0], [7.5994, 1.89985, 1.89985], [9.49925, -0.0, 1.89985], [9.49925, 1.89985, -0.0], [7.5994, -0.0, 3.7997], [7.5994, 1.89985, 5.69955], [9.49925, -0.0, 5.69955], [9.49925, 1.89985, 3.7997], [7.5994, -0.0, 7.5994], [7.5994, 1.89985, 9.49925], [9.49925, -0.0, 9.49925], [9.49925, 1.89985, 7.5994], [7.5994, 3.7997, -0.0], [7.5994, 5.69955, 1.89985], [9.49925, 3.7997, 1.89985], [9.49925, 5.69955, -0.0], [7.5994, 3.7997, 3.7997], [7.5994, 5.69955, 5.69955], [9.49925, 3.7997, 5.69955], [9.49925, 5.69955, 3.7997], [7.5994, 3.7997, 7.5994], [7.5994, 5.69955, 9.49925], [9.49925, 3.7997, 9.49925], [9.49925, 5.69955, 7.5994], [7.5994, 7.5994, -0.0], [7.5994, 9.49925, 1.89985], [9.49925, 7.5994, 1.89985], [9.49925, 9.49925, -0.0], [7.5994, 7.5994, 3.7997], [7.5994, 9.49925, 5.69955], [9.49925, 7.5994, 5.69955], [9.49925, 9.49925, 3.7997], [7.5994, 7.5994, 7.5994], [7.5994, 9.49925, 9.49925], [9.49925, 7.5994, 9.49925], [9.49925, 9.49925, 7.5994]]}}, {"cell": "grain with one C", "site": "interstitial, 6 neighbours at 2.00 Å and the next at 3.34", "energy_from_the_grain_eV": 0.0, "k_mesh": [6, 6, 6], "energy_eV": -693099.9175702779, "stress_GPa": [[-1.791, 0.0, 0.0], [0.0, -1.791, -0.0], [0.0, -0.0, -1.791]], "total_site_moment_bohr_magnetons": 0.0, "start_made_by": "relaxation in the learned potential PET-OMat", "start_angstrom": {"symbols": ["Rh", "Rh", "Rh", "Rh", "Rh", "Rh", "Rh", "Rh", "Rh", "Rh", "Rh", "Rh", "Rh", "Rh", "Rh", "Rh", "Rh", "Rh", "Rh", "Rh", "Rh", "Rh", "Rh", "Rh", "Rh", "Rh", "Rh", "Rh", "Rh", "Rh", "Rh", "Rh", "Rh", "Rh", "Rh", "Rh", "Rh", "Rh", "Rh", "Rh", "Rh", "Rh", "Rh", "Rh", "Rh", "Rh", "Rh", "Rh", "Rh", "Rh", "Rh", "Rh", "Rh", "Rh", "Rh", "Rh", "Rh", "Rh", "Rh", "Rh", "Rh", "Rh", "Rh", "Rh", "Rh", "Rh", "Rh", "Rh", "Rh", "Rh", "Rh", "Rh", "Rh", "Rh", "Rh", "Rh", "Rh", "Rh", "Rh", "Rh", "Rh", "Rh", "Rh", "Rh", "Rh", "Rh", "Rh", "Rh", "Rh", "Rh", "Rh", "Rh", "Rh", "Rh", "Rh", "Rh", "Rh", "Rh", "Rh", "Rh", "Rh", "Rh", "Rh", "Rh", "Rh", "Rh", "Rh", "Rh", "C"], "cell": [[11.3991, 0.0, 0.0], [0.0, 11.3991, 0.0], [0.0, 0.0, 11.3991]], "positions": [[-0.097545, 0.002831, 0.005463], [-0.028671, 1.932711, 1.935343], [1.901209, 0.002831, 2.004217], [1.901209, 2.001585, 0.005463], [-0.012014, 0.002831, 3.813047], [-0.001637, 1.905677, 5.705013], [1.901209, 0.002831, 5.705013], [1.901209, 1.916054, 3.813047], [-0.012014, 0.002831, 7.596979], [-0.028671, 1.932711, 9.474683], [1.901209, 0.002831, 9.405809], [1.901209, 1.916054, 7.596979], [-0.012014, 3.810415, 0.005463], [-0.001637, 5.702381, 1.908309], [1.901209, 3.810415, 1.918686], [1.901209, 5.702381, 0.005463], [-0.000391, 3.809404, 3.812036], [0.000348, 5.702381, 5.705013], [1.901209, 3.803709, 5.705013], [1.901209, 5.702381, 3.806341], [-0.000391, 3.809404, 7.597991], [-0.001637, 5.702381, 9.501718], [1.901209, 3.810415, 9.491341], [1.901209, 5.702381, 7.603685], [-0.012014, 7.594347, 0.005463], [-0.028671, 9.472051, 1.935343], [1.901209, 7.594347, 1.918686], [1.901209, 9.403177, 0.005463], [-0.000391, 7.595358, 3.812036], [-0.001637, 9.499086, 5.705013], [1.901209, 7.601053, 5.705013], [1.901209, 9.488708, 3.813047], [-0.000391, 7.595358, 7.597991], [-0.028671, 9.472051, 9.474683], [1.901209, 7.594347, 9.491341], [1.901209, 9.488708, 7.596979], [3.899963, 0.002831, 0.005463], [3.831089, 1.932711, 1.935343], [5.708793, 0.002831, 1.918686], [5.708793, 1.916054, 0.005463], [3.814431, 0.002831, 3.813047], [3.804054, 1.905677, 5.705013], [5.702087, 0.002831, 5.705013], [5.707782, 1.904431, 3.812036], [3.814431, 0.002831, 7.596979], [3.831089, 1.932711, 9.474683], [5.708793, 0.002831, 9.491341], [5.707782, 1.904431, 7.597991], [3.814431, 3.810415, 0.005463], [3.804054, 5.702381, 1.908309], [5.707782, 3.809404, 1.907063], [5.702087, 5.702381, 0.005463], [3.802809, 3.809404, 3.812036], [3.80207, 5.702381, 5.705013], [5.702996, 3.804618, 5.705013], [5.702996, 5.702381, 3.80725], [3.802809, 3.809404, 7.597991], [3.804054, 5.702381, 9.501718], [5.707782, 3.809404, 9.502963], [5.702996, 5.702381, 7.602776], [3.814431, 7.594347, 0.005463], [3.831089, 9.472051, 1.935343], [5.707782, 7.595358, 1.907063], [5.708793, 9.488708, 0.005463], [3.802809, 7.595358, 3.812036], [3.804054, 9.499086, 5.705013], [5.702996, 7.600144, 5.705013], [5.707782, 9.500331, 3.812036], [3.802809, 7.595358, 7.597991], [3.831089, 9.472051, 9.474683], [5.707782, 7.595358, 9.502963], [5.707782, 9.500331, 7.597991], [7.600759, 0.002831, 0.005463], [7.600759, 1.905677, 1.908309], [9.492725, 0.002831, 1.918686], [9.492725, 1.916054, 0.005463], [7.600759, 0.002831, 3.806341], [7.600759, 1.903692, 5.705013], [9.499431, 0.002831, 5.705013], [9.493736, 1.904431, 3.812036], [7.600759, 0.002831, 7.603685], [7.600759, 1.905677, 9.501718], [9.492725, 0.002831, 9.491341], [9.493736, 1.904431, 7.597991], [7.600759, 3.803709, 0.005463], [7.600759, 5.702381, 1.906324], [9.493736, 3.809404, 1.907063], [9.499431, 5.702381, 0.005463], [7.600759, 3.804618, 3.80725], [7.600759, 5.702381, 5.705013], [9.498522, 3.804618, 5.705013], [9.498522, 5.702381, 3.80725], [7.600759, 3.804618, 7.602776], [7.600759, 5.702381, 9.503702], [9.493736, 3.809404, 9.502963], [9.498522, 5.702381, 7.602776], [7.600759, 7.601053, 0.005463], [7.600759, 9.499086, 1.908309], [9.493736, 7.595358, 1.907063], [9.492725, 9.488708, 0.005463], [7.600759, 7.600144, 3.80725], [7.600759, 9.50107, 5.705013], [9.498522, 7.600144, 5.705013], [9.493736, 9.500331, 3.812036], [7.600759, 7.600144, 7.602776], [7.600759, 9.499086, 9.501718], [9.493736, 7.595358, 9.502963], [9.493736, 9.500331, 7.597991], [1.901209, 0.002831, 0.005463]]}, "relaxed_by_dft_angstrom": {"symbols": ["Rh", "Rh", "Rh", "Rh", "Rh", "Rh", "Rh", "Rh", "Rh", "Rh", "Rh", "Rh", "Rh", "Rh", "Rh", "Rh", "Rh", "Rh", "Rh", "Rh", "Rh", "Rh", "Rh", "Rh", "Rh", "Rh", "Rh", "Rh", "Rh", "Rh", "Rh", "Rh", "Rh", "Rh", "Rh", "Rh", "Rh", "Rh", "Rh", "Rh", "Rh", "Rh", "Rh", "Rh", "Rh", "Rh", "Rh", "Rh", "Rh", "Rh", "Rh", "Rh", "Rh", "Rh", "Rh", "Rh", "Rh", "Rh", "Rh", "Rh", "Rh", "Rh", "Rh", "Rh", "Rh", "Rh", "Rh", "Rh", "Rh", "Rh", "Rh", "Rh", "Rh", "Rh", "Rh", "Rh", "Rh", "Rh", "Rh", "Rh", "Rh", "Rh", "Rh", "Rh", "Rh", "Rh", "Rh", "Rh", "Rh", "Rh", "Rh", "Rh", "Rh", "Rh", "Rh", "Rh", "Rh", "Rh", "Rh", "Rh", "Rh", "Rh", "Rh", "Rh", "Rh", "Rh", "Rh", "Rh", "C"], "cell": [[11.3991, 0.0, 0.0], [0.0, 11.3991, 0.0], [0.0, 0.0, 11.3991]], "positions": [[-0.097545, 0.002831, 0.005463], [-0.028671, 1.932711, 1.935343], [1.901209, 0.002831, 2.004217], [1.901209, 2.001585, 0.005463], [-0.012014, 0.002831, 3.813047], [-0.001637, 1.905677, 5.705013], [1.901209, 0.002831, 5.705013], [1.901209, 1.916054, 3.813047], [-0.012014, 0.002831, 7.596979], [-0.028671, 1.932711, 9.474683], [1.901209, 0.002831, 9.405809], [1.901209, 1.916054, 7.596979], [-0.012014, 3.810415, 0.005463], [-0.001637, 5.702381, 1.908309], [1.901209, 3.810415, 1.918686], [1.901209, 5.702381, 0.005463], [-0.000391, 3.809404, 3.812036], [0.000348, 5.702381, 5.705013], [1.901209, 3.803709, 5.705013], [1.901209, 5.702381, 3.806341], [-0.000391, 3.809404, 7.59799], [-0.001637, 5.702381, 9.501718], [1.901209, 3.810415, 9.49134], [1.901209, 5.702381, 7.603685], [-0.012014, 7.594347, 0.005463], [-0.028671, 9.472051, 1.935343], [1.901209, 7.594347, 1.918686], [1.901209, 9.403177, 0.005463], [-0.000391, 7.595358, 3.812036], [-0.001637, 9.499086, 5.705013], [1.901209, 7.601053, 5.705013], [1.901209, 9.488708, 3.813047], [-0.000391, 7.595358, 7.59799], [-0.028671, 9.472051, 9.474683], [1.901209, 7.594347, 9.49134], [1.901209, 9.488708, 7.596979], [3.899963, 0.002831, 0.005463], [3.831089, 1.932711, 1.935343], [5.708793, 0.002831, 1.918686], [5.708793, 1.916054, 0.005463], [3.814432, 0.002831, 3.813047], [3.804054, 1.905677, 5.705013], [5.702087, 0.002831, 5.705013], [5.707782, 1.904431, 3.812036], [3.814432, 0.002831, 7.596979], [3.831089, 1.932711, 9.474683], [5.708793, 0.002831, 9.49134], [5.707782, 1.904431, 7.59799], [3.814432, 3.810415, 0.005463], [3.804054, 5.702381, 1.908309], [5.707782, 3.809404, 1.907063], [5.702087, 5.702381, 0.005463], [3.802809, 3.809404, 3.812036], [3.80207, 5.702381, 5.705013], [5.702996, 3.804618, 5.705013], [5.702996, 5.702381, 3.80725], [3.802809, 3.809404, 7.59799], [3.804054, 5.702381, 9.501718], [5.707782, 3.809404, 9.502963], [5.702996, 5.702381, 7.602776], [3.814432, 7.594347, 0.005463], [3.831089, 9.472051, 1.935343], [5.707782, 7.595358, 1.907063], [5.708793, 9.488708, 0.005463], [3.802809, 7.595358, 3.812036], [3.804054, 9.499086, 5.705013], [5.702996, 7.600144, 5.705013], [5.707782, 9.500331, 3.812036], [3.802809, 7.595358, 7.59799], [3.831089, 9.472051, 9.474683], [5.707782, 7.595358, 9.502963], [5.707782, 9.500331, 7.59799], [7.600759, 0.002831, 0.005463], [7.600759, 1.905677, 1.908309], [9.492725, 0.002831, 1.918686], [9.492725, 1.916054, 0.005463], [7.600759, 0.002831, 3.806341], [7.600759, 1.903692, 5.705013], [9.499431, 0.002831, 5.705013], [9.493736, 1.904431, 3.812036], [7.600759, 0.002831, 7.603685], [7.600759, 1.905677, 9.501718], [9.492725, 0.002831, 9.49134], [9.493736, 1.904431, 7.59799], [7.600759, 3.803709, 0.005463], [7.600759, 5.702381, 1.906324], [9.493736, 3.809404, 1.907063], [9.499431, 5.702381, 0.005463], [7.600759, 3.804618, 3.80725], [7.600759, 5.702381, 5.705013], [9.498522, 3.804618, 5.705013], [9.498522, 5.702381, 3.80725], [7.600759, 3.804618, 7.602776], [7.600759, 5.702381, 9.503702], [9.493736, 3.809404, 9.502963], [9.498522, 5.702381, 7.602776], [7.600759, 7.601053, 0.005463], [7.600759, 9.499086, 1.908309], [9.493736, 7.595358, 1.907063], [9.492725, 9.488708, 0.005463], [7.600759, 7.600144, 3.80725], [7.600759, 9.50107, 5.705013], [9.498522, 7.600144, 5.705013], [9.493736, 9.500331, 3.812036], [7.600759, 7.600144, 7.602776], [7.600759, 9.499086, 9.501718], [9.493736, 7.595358, 9.502963], [9.493736, 9.500331, 7.59799], [1.901209, 0.002831, 0.005463]]}}, {"cell": "clean Σ5(210) tilt boundary", "k_mesh": [4, 4, 2], "energy_eV": -564531.9694971903, "stress_GPa": [[2.7026, -0.0021, 0.0071], [-0.0021, 3.1722, 0.1587], [0.0071, 0.1587, -0.5658]], "total_site_moment_bohr_magnetons": 0.0, "start_made_by": "relaxation in the learned potential PET-OMat", "start_angstrom": {"symbols": ["Rh", "Rh", "Rh", "Rh", "Rh", "Rh", "Rh", "Rh", "Rh", "Rh", "Rh", "Rh", "Rh", "Rh", "Rh", "Rh", "Rh", "Rh", "Rh", "Rh", "Rh", "Rh", "Rh", "Rh", "Rh", "Rh", "Rh", "Rh", "Rh", "Rh", "Rh", "Rh", "Rh", "Rh", "Rh", "Rh", "Rh", "Rh", "Rh", "Rh", "Rh", "Rh", "Rh", "Rh", "Rh", "Rh", "Rh", "Rh", "Rh", "Rh", "Rh", "Rh", "Rh", "Rh", "Rh", "Rh", "Rh", "Rh", "Rh", "Rh", "Rh", "Rh", "Rh", "Rh", "Rh", "Rh", "Rh", "Rh", "Rh", "Rh", "Rh", "Rh", "Rh", "Rh", "Rh", "Rh", "Rh", "Rh", "Rh", "Rh", "Rh", "Rh", "Rh", "Rh", "Rh", "Rh", "Rh", "Rh"], "cell": [[7.5994, 0.0, 0.0], [0.0, 8.496387, -0.0], [1.89985, 0.849639, 19.427952]], "positions": [[7.596911, 0.836506, 15.005157], [1.896369, 2.531126, 16.192965], [7.596736, 4.255372, 16.850908], [7.596202, 1.684321, 17.705224], [1.896916, 3.423591, 18.623136], [9.496201, 0.852896, 19.439225], [1.896686, 1.680757, 0.827361], [3.796801, 3.420027, 1.745274], [3.796267, 0.848975, 2.59959], [1.897233, 2.573221, 3.257532], [1.896242, 8.516035, 4.44534], [1.897138, 2.530826, 13.818688], [3.796963, 4.25387, 13.189652], [7.596602, 1.695828, 12.287103], [1.897002, 3.428411, 11.379844], [1.896753, 0.853775, 10.612865], [7.596351, 2.552174, 9.725249], [1.896849, 4.250572, 8.837632], [1.896601, 1.675936, 8.070653], [3.7964, 3.408519, 7.163394], [7.59604, 0.850477, 6.260846], [1.896464, 2.573521, 5.631809], [1.897361, 5.0847, 15.005157], [3.796219, 6.77932, 16.192965], [1.897186, 8.503566, 16.850908], [1.896652, 5.932514, 17.705224], [3.796766, 7.671784, 18.623136], [3.796651, 5.10109, 19.439225], [3.796536, 5.928951, 0.827361], [5.696651, 7.668221, 1.745274], [5.696117, 5.097169, 2.59959], [3.797083, 6.821415, 3.257532], [3.796092, 4.267841, 4.44534], [3.796988, 6.77902, 13.818688], [5.696813, 8.502064, 13.189652], [1.897052, 5.944022, 12.287103], [3.796852, 7.676605, 11.379844], [3.796603, 5.101969, 10.612865], [1.896801, 6.800368, 9.725249], [3.796699, 8.498766, 8.837632], [3.796451, 5.92413, 8.070653], [5.69625, 7.656713, 7.163394], [1.89649, 5.098671, 6.260846], [3.796314, 6.821715, 5.631809], [3.797211, 0.836506, 15.005157], [5.696069, 2.531126, 16.192965], [3.797036, 4.255372, 16.850908], [3.796502, 1.684321, 17.705224], [5.696616, 3.423591, 18.623136], [5.696501, 0.852896, 19.439225], [5.696386, 1.680757, 0.827361], [7.596501, 3.420027, 1.745274], [7.595967, 0.848975, 2.59959], [5.696933, 2.573221, 3.257532], [5.695942, 8.516035, 4.44534], [5.696838, 2.530826, 13.818688], [7.596663, 4.25387, 13.189652], [3.796902, 1.695828, 12.287103], [5.696702, 3.428411, 11.379844], [5.696453, 0.853775, 10.612865], [3.796651, 2.552174, 9.725249], [5.696549, 4.250572, 8.837632], [5.696301, 1.675936, 8.070653], [7.5961, 3.408519, 7.163394], [3.79634, 0.850477, 6.260846], [5.696164, 2.573521, 5.631809], [5.697061, 5.0847, 15.005157], [7.595919, 6.77932, 16.192965], [5.696886, 8.503566, 16.850908], [5.696352, 5.932514, 17.705224], [7.596466, 7.671784, 18.623136], [7.596351, 5.10109, 19.439225], [7.596236, 5.928951, 0.827361], [1.896951, 7.668221, 1.745274], [1.896417, 5.097169, 2.59959], [7.596783, 6.821415, 3.257532], [7.595792, 4.267841, 4.44534], [7.596688, 6.77902, 13.818688], [1.897113, 8.502064, 13.189652], [5.696752, 5.944022, 12.287103], [7.596552, 7.676605, 11.379844], [7.596303, 5.101969, 10.612865], [5.696501, 6.800368, 9.725249], [7.596399, 8.498766, 8.837632], [7.596151, 5.92413, 8.070653], [1.89655, 7.656713, 7.163394], [5.69619, 5.098671, 6.260846], [7.596014, 6.821715, 5.631809]]}, "relaxed_by_dft_angstrom": {"symbols": ["Rh", "Rh", "Rh", "Rh", "Rh", "Rh", "Rh", "Rh", "Rh", "Rh", "Rh", "Rh", "Rh", "Rh", "Rh", "Rh", "Rh", "Rh", "Rh", "Rh", "Rh", "Rh", "Rh", "Rh", "Rh", "Rh", "Rh", "Rh", "Rh", "Rh", "Rh", "Rh", "Rh", "Rh", "Rh", "Rh", "Rh", "Rh", "Rh", "Rh", "Rh", "Rh", "Rh", "Rh", "Rh", "Rh", "Rh", "Rh", "Rh", "Rh", "Rh", "Rh", "Rh", "Rh", "Rh", "Rh", "Rh", "Rh", "Rh", "Rh", "Rh", "Rh", "Rh", "Rh", "Rh", "Rh", "Rh", "Rh", "Rh", "Rh", "Rh", "Rh", "Rh", "Rh", "Rh", "Rh", "Rh", "Rh", "Rh", "Rh", "Rh", "Rh", "Rh", "Rh", "Rh", "Rh", "Rh", "Rh"], "cell": [[7.5994, 0.0, 0.0], [0.0, 8.496387, 0.0], [1.89985, 0.849639, 19.427952]], "positions": [[7.595962, 0.841296, 15.005958], [1.896758, 2.525566, 16.189626], [7.596158, 4.248913, 16.848943], [7.596286, 1.689015, 17.716174], [1.896842, 3.413995, 18.619415], [9.496201, 0.852897, 19.439225], [1.896761, 1.690352, 0.831082], [3.796716, 3.415333, 1.734323], [3.796845, 0.855435, 2.601555], [1.896845, 2.578782, 3.260871], [1.89719, 8.511245, 4.444539], [1.896626, 2.529513, 13.820144], [3.796508, 4.249525, 13.188499], [7.596105, 1.703137, 12.272318], [1.896562, 3.425291, 11.381947], [1.896592, 0.853884, 10.609467], [7.596351, 2.552174, 9.725249], [1.89701, 4.250464, 8.84103], [1.89704, 1.679057, 8.068551], [3.796898, 3.40121, 7.178179], [7.596494, 0.854823, 6.261998], [1.896976, 2.574835, 5.630353], [1.896412, 5.08949, 15.005958], [3.796608, 6.773759, 16.189626], [1.896608, 8.497106, 16.848943], [1.896736, 5.937208, 17.716174], [3.796692, 7.662189, 18.619415], [3.796651, 5.10109, 19.439225], [3.796611, 5.938546, 0.831082], [5.696566, 7.663527, 1.734323], [5.696695, 5.103628, 2.601555], [3.796695, 6.826975, 3.260871], [3.79704, 4.263051, 4.444539], [3.796476, 6.777706, 13.820144], [5.696358, 8.497718, 13.188499], [1.896555, 5.951331, 12.272318], [3.796412, 7.673484, 11.381947], [3.796442, 5.102077, 10.609467], [1.896801, 6.800367, 9.725249], [3.79686, 8.498657, 8.84103], [3.79689, 5.92725, 8.068551], [5.696748, 7.649404, 7.178179], [1.896944, 5.103017, 6.261998], [3.796826, 6.823028, 5.630353], [3.796262, 0.841296, 15.005958], [5.696458, 2.525566, 16.189626], [3.796458, 4.248913, 16.848943], [3.796586, 1.689015, 17.716174], [5.696542, 3.413995, 18.619415], [5.696501, 0.852897, 19.439225], [5.696461, 1.690352, 0.831082], [7.596416, 3.415333, 1.734323], [7.596545, 0.855435, 2.601555], [5.696545, 2.578782, 3.260871], [5.69689, 8.511245, 4.444539], [5.696326, 2.529513, 13.820144], [7.596208, 4.249525, 13.188499], [3.796405, 1.703137, 12.272318], [5.696262, 3.425291, 11.381947], [5.696292, 0.853884, 10.609467], [3.796651, 2.552174, 9.725249], [5.69671, 4.250464, 8.84103], [5.69674, 1.679057, 8.068551], [7.596598, 3.40121, 7.178179], [3.796794, 0.854823, 6.261998], [5.696676, 2.574835, 5.630353], [5.696112, 5.08949, 15.005958], [7.596308, 6.773759, 16.189626], [5.696308, 8.497106, 16.848943], [5.696436, 5.937208, 17.716174], [7.596392, 7.662189, 18.619415], [7.596351, 5.10109, 19.439225], [7.596311, 5.938546, 0.831082], [1.896866, 7.663527, 1.734323], [1.896995, 5.103628, 2.601555], [7.596395, 6.826975, 3.260871], [7.59674, 4.263051, 4.444539], [7.596176, 6.777706, 13.820144], [1.896658, 8.497718, 13.188499], [5.696255, 5.951331, 12.272318], [7.596112, 7.673484, 11.381947], [7.596142, 5.102077, 10.609467], [5.696501, 6.800367, 9.725249], [7.59656, 8.498657, 8.84103], [7.59659, 5.92725, 8.068551], [1.897048, 7.649404, 7.178179], [5.696644, 5.103017, 6.261998], [7.596526, 6.823028, 5.630353]]}}, {"cell": "Σ5(210) tilt boundary with one C", "site": "interstitial, 6 neighbours at 2.00–2.12 Å and the next at 3.44", "energy_from_the_grain_eV": -1.012, "k_mesh": [4, 4, 2], "energy_eV": -564783.5835226702, "stress_GPa": [[1.7262, -0.0008, 0.0035], [-0.0008, 2.0438, 0.1856], [0.0035, 0.1856, -2.2205]], "total_site_moment_bohr_magnetons": 0.0, "start_made_by": "relaxation in the learned potential PET-OMat", "start_angstrom": {"symbols": ["Rh", "Rh", "Rh", "Rh", "Rh", "Rh", "Rh", "Rh", "Rh", "Rh", "Rh", "Rh", "Rh", "Rh", "Rh", "Rh", "Rh", "Rh", "Rh", "Rh", "Rh", "Rh", "Rh", "Rh", "Rh", "Rh", "Rh", "Rh", "Rh", "Rh", "Rh", "Rh", "Rh", "Rh", "Rh", "Rh", "Rh", "Rh", "Rh", "Rh", "Rh", "Rh", "Rh", "Rh", "Rh", "Rh", "Rh", "Rh", "Rh", "Rh", "Rh", "Rh", "Rh", "Rh", "Rh", "Rh", "Rh", "Rh", "Rh", "Rh", "Rh", "Rh", "Rh", "Rh", "Rh", "Rh", "Rh", "Rh", "Rh", "Rh", "Rh", "Rh", "Rh", "Rh", "Rh", "Rh", "Rh", "Rh", "Rh", "Rh", "Rh", "Rh", "Rh", "Rh", "Rh", "Rh", "Rh", "Rh", "C"], "cell": [[7.5994, 0.0, 0.0], [0.0, 8.496387, 0.0], [1.89985, 0.849639, 19.427952]], "positions": [[7.595703, 0.810545, 15.012775], [1.875731, 2.502952, 16.194217], [7.596128, 4.244862, 16.905817], [7.597514, 1.690899, 17.746479], [1.90314, 3.422629, 18.630345], [9.499615, 0.864946, 19.462532], [1.897846, 1.703247, 0.845692], [3.79708, 3.425852, 1.750823], [3.798648, 0.870439, 2.618498], [1.898145, 2.589497, 3.270339], [1.896563, 8.517464, 4.44948], [1.877032, 2.488727, 13.825291], [3.796211, 4.206894, 13.169675], [7.595667, 1.688943, 12.255634], [1.900708, 3.417546, 11.384191], [1.897982, 0.84875, 10.599139], [7.59522, 2.546777, 9.721711], [1.896144, 4.244514, 8.839124], [1.896332, 1.675587, 8.06559], [3.796483, 3.396566, 7.176728], [7.595858, 0.853251, 6.262423], [1.89503, 2.572006, 5.634086], [1.803326, 5.089508, 15.013935], [3.797838, 6.83262, 16.222783], [1.888723, 8.500077, 16.884204], [1.876186, 5.960819, 17.780463], [3.797418, 7.666255, 18.656479], [3.79749, 5.118884, 19.469525], [3.795565, 5.950368, 0.861479], [5.697623, 7.679818, 1.753551], [5.697725, 5.116466, 2.626737], [3.800016, 6.845713, 3.27453], [3.796641, 4.264682, 4.454423], [3.796483, 6.817999, 13.797893], [5.705962, 8.484709, 13.168862], [1.87561, 5.960275, 12.219766], [3.795577, 7.660028, 11.35716], [3.795597, 5.102307, 10.592327], [1.897173, 6.798549, 9.708361], [3.795853, 8.499345, 8.826971], [3.795906, 5.92175, 8.059213], [5.697253, 7.647682, 7.174629], [1.89548, 5.100336, 6.264159], [3.795767, 6.817305, 5.635872], [3.795736, 0.801734, 15.010731], [5.718756, 2.50222, 16.19432], [3.797065, 4.222008, 16.873501], [3.797585, 1.693854, 17.726423], [5.691929, 3.422732, 18.629961], [5.695255, 0.864868, 19.462572], [5.697435, 1.701881, 0.84599], [7.598559, 3.425985, 1.75115], [7.597094, 0.870483, 2.618411], [5.697631, 2.592279, 3.269439], [5.6967, 8.517461, 4.44886], [5.714844, 2.489448, 13.825658], [7.595613, 4.227136, 13.14538], [3.796233, 1.689029, 12.273113], [5.690394, 3.417589, 11.384581], [5.693129, 0.848659, 10.598967], [3.795544, 2.548571, 9.720817], [5.695674, 4.244659, 8.839324], [5.69549, 1.675758, 8.065651], [7.595801, 3.397018, 7.178529], [3.795609, 0.853772, 6.260249], [5.696387, 2.570651, 5.633662], [5.789621, 5.089493, 15.013661], [7.596906, 6.788357, 16.207813], [5.705896, 8.499717, 16.885435], [5.718998, 5.961207, 17.781031], [7.597422, 7.670521, 18.647367], [7.597551, 5.107462, 19.473175], [7.599489, 5.95052, 0.861335], [1.898301, 7.681814, 1.762305], [1.898303, 5.117087, 2.632077], [7.595587, 6.845792, 3.273577], [7.596182, 4.264706, 4.45418], [7.59582, 6.772906, 13.809622], [1.886067, 8.484506, 13.169014], [5.716792, 5.960771, 12.219833], [7.595335, 7.666404, 11.366624], [7.595346, 5.089698, 10.587949], [5.694071, 6.798644, 9.70805], [7.595547, 8.498387, 8.833796], [7.595558, 5.921816, 8.061297], [1.895193, 7.647362, 7.174826], [5.69615, 5.09989, 6.264036], [7.595202, 6.817194, 5.634357], [3.798181, 5.090445, 15.01591]]}, "relaxed_by_dft_angstrom": {"symbols": ["Rh", "Rh", "Rh", "Rh", "Rh", "Rh", "Rh", "Rh", "Rh", "Rh", "Rh", "Rh", "Rh", "Rh", "Rh", "Rh", "Rh", "Rh", "Rh", "Rh", "Rh", "Rh", "Rh", "Rh", "Rh", "Rh", "Rh", "Rh", "Rh", "Rh", "Rh", "Rh", "Rh", "Rh", "Rh", "Rh", "Rh", "Rh", "Rh", "Rh", "Rh", "Rh", "Rh", "Rh", "Rh", "Rh", "Rh", "Rh", "Rh", "Rh", "Rh", "Rh", "Rh", "Rh", "Rh", "Rh", "Rh", "Rh", "Rh", "Rh", "Rh", "Rh", "Rh", "Rh", "Rh", "Rh", "Rh", "Rh", "Rh", "Rh", "Rh", "Rh", "Rh", "Rh", "Rh", "Rh", "Rh", "Rh", "Rh", "Rh", "Rh", "Rh", "Rh", "Rh", "Rh", "Rh", "Rh", "Rh", "C"], "cell": [[7.5994, 0.0, 0.0], [0.0, 8.496387, 0.0], [1.89985, 0.849639, 19.427952]], "positions": [[7.596193, 0.800745, 15.010569], [1.872254, 2.499422, 16.195098], [7.596841, 4.242084, 16.904572], [7.597056, 1.687767, 17.749664], [1.903474, 3.423373, 18.629771], [9.50047, 0.864268, 19.465887], [1.897278, 1.702624, 0.846229], [3.795767, 3.426895, 1.752328], [3.798446, 0.871649, 2.62145], [1.897525, 2.591644, 3.270903], [1.897161, 8.517253, 4.44995], [1.871411, 2.488654, 13.826282], [3.796298, 4.214004, 13.161814], [7.595737, 1.686625, 12.253937], [1.902058, 3.41813, 11.383757], [1.89937, 0.848845, 10.596508], [7.595875, 2.54658, 9.719544], [1.896764, 4.244369, 8.836444], [1.896686, 1.675672, 8.065271], [3.796555, 3.397927, 7.175133], [7.596578, 0.853355, 6.259821], [1.895706, 2.571477, 5.634043], [1.797883, 5.074329, 15.014439], [3.797486, 6.843096, 16.222831], [1.886894, 8.496751, 16.886021], [1.881151, 5.957808, 17.775432], [3.797204, 7.668041, 18.661419], [3.797129, 5.116253, 19.468535], [3.794821, 5.950305, 0.862448], [5.696878, 7.681158, 1.752953], [5.69685, 5.11659, 2.625079], [3.801414, 6.847657, 3.276006], [3.797679, 4.264519, 4.454028], [3.795771, 6.832779, 13.798987], [5.707801, 8.483909, 13.164468], [1.881337, 5.95729, 12.228663], [3.796359, 7.6614, 11.351544], [3.795927, 5.099816, 10.594396], [1.897939, 6.798258, 9.706754], [3.796239, 8.499204, 8.822537], [3.796152, 5.922149, 8.057561], [5.697602, 7.649173, 7.172315], [1.895487, 5.099503, 6.260084], [3.796533, 6.815732, 5.635527], [3.796376, 0.821843, 15.007421], [5.722801, 2.4999, 16.195062], [3.79679, 4.225872, 16.884904], [3.797281, 1.690652, 17.723333], [5.690887, 3.423215, 18.629757], [5.693469, 0.864048, 19.465677], [5.697019, 1.700533, 0.847392], [7.598405, 3.426936, 1.752413], [7.596044, 0.871539, 2.622138], [5.697175, 2.594588, 3.270356], [5.696595, 8.518927, 4.44912], [5.720363, 2.488534, 13.826286], [7.596009, 4.227874, 13.146743], [3.795997, 1.687402, 12.279108], [5.689965, 3.418008, 11.383988], [5.69269, 0.848888, 10.596288], [3.796272, 2.548429, 9.720577], [5.695746, 4.244319, 8.836977], [5.696045, 1.67592, 8.064913], [7.595892, 3.398714, 7.17524], [3.795855, 0.854067, 6.257369], [5.696948, 2.568922, 5.63393], [5.795105, 5.074347, 15.014686], [7.596802, 6.783937, 16.21104], [5.707241, 8.497006, 16.885976], [5.713245, 5.957669, 17.775704], [7.597056, 7.673973, 18.64743], [7.597078, 5.107327, 19.473939], [7.599408, 5.950863, 0.863082], [1.897623, 7.684152, 1.766958], [1.897821, 5.118482, 2.636396], [7.593185, 6.847172, 3.275365], [7.595937, 4.264807, 4.452358], [7.59563, 6.773194, 13.810083], [1.88445, 8.483986, 13.164258], [5.710676, 5.957282, 12.228506], [7.595598, 7.668989, 11.365629], [7.595773, 5.090026, 10.589976], [5.694298, 6.798336, 9.706502], [7.596183, 8.496193, 8.832225], [7.596046, 5.921376, 8.062881], [1.895053, 7.649439, 7.171525], [5.697138, 5.098349, 6.260529], [7.595421, 6.816365, 5.635006], [3.796545, 5.099407, 15.01842]]}}, {"cell": "Σ5(210) tilt boundary with one C", "site": "interstitial, 6 neighbours at 1.99–2.10 Å and the next at 3.23", "energy_from_the_grain_eV": -0.514, "k_mesh": [4, 4, 2], "energy_eV": -564783.0807924835, "stress_GPa": [[1.3028, -0.0012, 0.0011], [-0.0012, 1.3568, 0.0782], [0.0011, 0.0782, -2.3506]], "total_site_moment_bohr_magnetons": 0.0, "start_made_by": "relaxation in the learned potential PET-OMat", "start_angstrom": {"symbols": ["Rh", "Rh", "Rh", "Rh", "Rh", "Rh", "Rh", "Rh", "Rh", "Rh", "Rh", "Rh", "Rh", "Rh", "Rh", "Rh", "Rh", "Rh", "Rh", "Rh", "Rh", "Rh", "Rh", "Rh", "Rh", "Rh", "Rh", "Rh", "Rh", "Rh", "Rh", "Rh", "Rh", "Rh", "Rh", "Rh", "Rh", "Rh", "Rh", "Rh", "Rh", "Rh", "Rh", "Rh", "Rh", "Rh", "Rh", "Rh", "Rh", "Rh", "Rh", "Rh", "Rh", "Rh", "Rh", "Rh", "Rh", "Rh", "Rh", "Rh", "Rh", "Rh", "Rh", "Rh", "Rh", "Rh", "Rh", "Rh", "Rh", "Rh", "Rh", "Rh", "Rh", "Rh", "Rh", "Rh", "Rh", "Rh", "Rh", "Rh", "Rh", "Rh", "Rh", "Rh", "Rh", "Rh", "Rh", "Rh", "C"], "cell": [[7.5994, 0.0, 0.0], [0.0, 8.496387, 0.0], [1.89985, 0.849639, 19.427952]], "positions": [[7.595121, 0.848038, 15.006863], [1.898326, 2.590687, 16.190254], [7.59863, 4.302089, 16.843606], [7.598401, 1.746006, 17.717737], [1.898242, 3.473005, 18.618228], [9.497812, 0.916414, 19.430856], [1.897176, 1.755972, 0.829346], [3.798529, 3.45945, 1.683508], [3.798279, 0.924194, 2.588938], [1.908945, 2.66528, 3.25343], [1.889748, 8.521319, 4.432599], [1.894476, 2.472563, 13.831974], [3.795792, 4.209051, 13.212871], [7.595753, 1.654689, 12.295161], [1.896884, 3.376676, 11.419087], [1.894881, 0.80205, 10.639735], [7.595457, 2.498228, 9.762486], [1.870343, 4.191893, 8.905362], [1.888317, 1.640072, 8.104215], [3.796524, 3.261123, 7.255902], [7.595922, 0.822415, 6.28799], [1.864862, 2.478169, 5.622089], [1.896247, 5.099569, 15.005477], [3.798311, 6.838584, 16.187043], [1.897874, 8.552522, 16.848669], [1.898131, 5.993756, 17.709456], [3.796643, 7.722647, 18.614479], [3.796461, 5.161998, 19.420276], [3.79801, 5.999018, 0.814404], [5.707502, 7.730057, 1.718326], [5.692975, 5.16901, 2.566252], [3.798311, 6.916211, 3.208368], [3.797002, 4.293273, 4.36837], [3.796191, 6.725679, 13.826742], [5.695153, 8.454797, 13.209663], [1.896833, 5.907265, 12.289852], [3.795383, 7.624796, 11.403001], [3.795227, 5.049596, 10.627903], [1.893137, 6.755601, 9.743239], [3.795783, 8.449248, 8.861211], [3.795634, 5.905557, 8.120539], [5.720144, 7.643126, 7.202349], [1.791465, 5.051565, 6.25562], [3.795107, 6.863848, 5.577409], [3.796341, 0.848549, 15.009647], [5.697753, 2.585387, 16.18857], [3.796724, 4.302048, 16.843468], [3.797568, 1.745894, 17.717839], [5.698046, 3.467724, 18.60093], [5.698035, 0.914548, 19.431154], [5.698853, 1.756014, 0.829391], [7.598061, 3.475583, 1.7254], [7.597942, 0.920781, 2.597564], [5.687412, 2.664787, 3.253821], [5.703367, 8.520995, 4.432508], [5.69716, 2.474222, 13.830387], [7.59596, 4.208855, 13.212396], [3.795914, 1.653838, 12.300216], [5.694122, 3.377275, 11.41759], [5.696016, 0.802204, 10.639628], [3.795492, 2.50056, 9.774393], [5.721731, 4.191925, 8.905126], [5.704052, 1.640108, 8.104387], [7.596129, 3.337569, 7.217734], [3.795891, 0.831299, 6.299224], [5.726714, 2.478223, 5.62231], [5.695648, 5.099001, 15.003314], [7.59759, 6.8395, 16.186404], [5.697851, 8.550268, 16.849124], [5.698132, 5.992575, 17.709163], [7.599331, 7.722666, 18.614474], [7.599775, 5.161919, 19.420124], [7.597737, 6.001384, 0.822809], [1.889169, 7.73015, 1.718742], [1.904005, 5.169199, 2.566259], [7.597736, 6.892666, 3.249393], [7.597242, 4.275387, 4.370846], [7.59514, 6.723624, 13.825826], [1.896854, 8.454343, 13.210073], [5.695077, 5.907051, 12.289475], [7.594833, 7.623497, 11.404194], [7.595576, 5.056133, 10.632637], [5.697652, 6.75545, 9.742842], [7.595504, 8.45145, 8.876628], [7.595126, 5.890668, 8.090504], [1.872977, 7.643273, 7.202629], [5.801649, 5.051265, 6.255456], [7.5957, 6.81832, 5.622811], [3.796888, 4.98626, 6.24682]]}, "relaxed_by_dft_angstrom": {"symbols": ["Rh", "Rh", "Rh", "Rh", "Rh", "Rh", "Rh", "Rh", "Rh", "Rh", "Rh", "Rh", "Rh", "Rh", "Rh", "Rh", "Rh", "Rh", "Rh", "Rh", "Rh", "Rh", "Rh", "Rh", "Rh", "Rh", "Rh", "Rh", "Rh", "Rh", "Rh", "Rh", "Rh", "Rh", "Rh", "Rh", "Rh", "Rh", "Rh", "Rh", "Rh", "Rh", "Rh", "Rh", "Rh", "Rh", "Rh", "Rh", "Rh", "Rh", "Rh", "Rh", "Rh", "Rh", "Rh", "Rh", "Rh", "Rh", "Rh", "Rh", "Rh", "Rh", "Rh", "Rh", "Rh", "Rh", "Rh", "Rh", "Rh", "Rh", "Rh", "Rh", "Rh", "Rh", "Rh", "Rh", "Rh", "Rh", "Rh", "Rh", "Rh", "Rh", "Rh", "Rh", "Rh", "Rh", "Rh", "Rh", "C"], "cell": [[7.5994, 0.0, 0.0], [0.0, 8.496387, 0.0], [1.89985, 0.849639, 19.427952]], "positions": [[7.595675, 0.849463, 15.002686], [1.898001, 2.597114, 16.190154], [7.598544, 4.305934, 16.842273], [7.597615, 1.747875, 17.715741], [1.897609, 3.477434, 18.618053], [9.49728, 0.918634, 19.432936], [1.896941, 1.755158, 0.828282], [3.797349, 3.464647, 1.69454], [3.797725, 0.9212, 2.589605], [1.907493, 2.658692, 3.249276], [1.890791, 8.516274, 4.437866], [1.895422, 2.467069, 13.833188], [3.795946, 4.204739, 13.21244], [7.595828, 1.650774, 12.301129], [1.896839, 3.371456, 11.420359], [1.895664, 0.798896, 10.643659], [7.596154, 2.496228, 9.762865], [1.874699, 4.19253, 8.904717], [1.891227, 1.642057, 8.105319], [3.796562, 3.281699, 7.233095], [7.596205, 0.820267, 6.287282], [1.855644, 2.476116, 5.614227], [1.89629, 5.100926, 15.004504], [3.797073, 6.845388, 16.18725], [1.897569, 8.55676, 16.848047], [1.897679, 5.996634, 17.709254], [3.796444, 7.727526, 18.613854], [3.796649, 5.164259, 19.420292], [3.797326, 5.999064, 0.811872], [5.704799, 7.72832, 1.722503], [5.699547, 5.165976, 2.562615], [3.797674, 6.906385, 3.211625], [3.796974, 4.284892, 4.350174], [3.796683, 6.719416, 13.828141], [5.69549, 8.449512, 13.212228], [1.897074, 5.904128, 12.293616], [3.79603, 7.620613, 11.404315], [3.795841, 5.047682, 10.63192], [1.895176, 6.753556, 9.743434], [3.796404, 8.453272, 8.863916], [3.796485, 5.906356, 8.117843], [5.715577, 7.645038, 7.205302], [1.790645, 5.052044, 6.262381], [3.796109, 6.879649, 5.580421], [3.797203, 0.852438, 15.00549], [5.697473, 2.594539, 16.187971], [3.795868, 4.306169, 16.843249], [3.797, 1.748103, 17.716043], [5.697496, 3.472261, 18.602114], [5.697169, 0.916625, 19.431919], [5.697944, 1.755167, 0.827881], [7.597024, 3.476366, 1.724323], [7.597108, 0.919717, 2.596947], [5.687303, 2.658657, 3.24927], [5.703389, 8.515681, 4.43817], [5.696667, 2.466707, 13.831348], [7.596284, 4.204198, 13.212151], [3.796114, 1.647678, 12.304667], [5.69548, 3.372116, 11.418759], [5.696493, 0.799117, 10.643191], [3.796221, 2.502074, 9.773185], [5.718236, 4.192272, 8.904751], [5.701551, 1.641701, 8.105338], [7.59628, 3.338571, 7.218019], [3.796507, 0.842235, 6.293586], [5.737537, 2.475735, 5.614233], [5.697226, 5.099312, 15.000849], [7.598243, 6.846298, 16.18712], [5.69712, 8.55493, 16.847646], [5.697569, 5.994062, 17.706884], [7.598454, 7.727776, 18.61428], [7.598036, 5.164122, 19.420292], [7.597219, 6.002944, 0.821649], [1.890073, 7.728612, 1.72294], [1.895592, 5.165928, 2.562487], [7.597049, 6.890898, 3.25413], [7.596999, 4.273645, 4.377862], [7.594999, 6.716269, 13.82759], [1.897236, 8.449469, 13.213042], [5.695254, 5.903178, 12.292999], [7.595973, 7.618812, 11.408362], [7.596171, 5.052459, 10.634932], [5.697262, 6.753383, 9.743816], [7.596032, 8.452878, 8.881602], [7.596173, 5.890895, 8.092773], [1.877402, 7.645176, 7.205281], [5.802469, 5.051871, 6.262062], [7.596129, 6.817258, 5.62624], [3.796637, 4.991594, 6.222472]]}}, {"cell": "Σ5(210) tilt boundary with one C", "site": "interstitial, 5 neighbours at 1.93–2.10 Å and the next at 3.10", "energy_from_the_grain_eV": -0.456, "k_mesh": [4, 4, 2], "energy_eV": -564783.0381077661, "stress_GPa": [[1.6212, -0.1295, 0.0232], [-0.1295, 1.8943, 0.0816], [0.0232, 0.0816, -1.847]], "total_site_moment_bohr_magnetons": 0.0, "start_made_by": "relaxation in the learned potential PET-OMat", "start_angstrom": {"symbols": ["Rh", "Rh", "Rh", "Rh", "Rh", "Rh", "Rh", "Rh", "Rh", "Rh", "Rh", "Rh", "Rh", "Rh", "Rh", "Rh", "Rh", "Rh", "Rh", "Rh", "Rh", "Rh", "Rh", "Rh", "Rh", "Rh", "Rh", "Rh", "Rh", "Rh", "Rh", "Rh", "Rh", "Rh", "Rh", "Rh", "Rh", "Rh", "Rh", "Rh", "Rh", "Rh", "Rh", "Rh", "Rh", "Rh", "Rh", "Rh", "Rh", "Rh", "Rh", "Rh", "Rh", "Rh", "Rh", "Rh", "Rh", "Rh", "Rh", "Rh", "Rh", "Rh", "Rh", "Rh", "Rh", "Rh", "Rh", "Rh", "Rh", "Rh", "Rh", "Rh", "Rh", "Rh", "Rh", "Rh", "Rh", "Rh", "Rh", "Rh", "Rh", "Rh", "Rh", "Rh", "Rh", "Rh", "Rh", "Rh", "C"], "cell": [[7.5994, 0.0, 0.0], [0.0, 8.496387, 0.0], [1.89985, 0.849639, 19.427952]], "positions": [[7.598803, 0.851388, 15.009265], [1.90239, 2.539275, 16.189325], [7.604157, 4.262522, 16.843672], [7.598487, 1.703199, 17.714275], [1.900473, 3.428113, 18.616921], [9.501552, 0.868944, 19.430076], [1.904318, 1.705363, 0.818866], [3.823266, 3.447929, 1.715983], [3.810149, 0.891084, 2.701874], [1.896899, 2.642466, 3.23084], [1.882309, 8.206122, 4.458162], [1.896542, 2.528934, 13.824645], [3.796813, 4.24921, 13.200606], [7.596377, 1.703262, 12.284873], [1.894256, 3.426199, 11.394053], [1.897568, 0.855637, 10.621803], [7.594881, 2.552388, 9.740055], [1.897799, 4.254761, 8.860436], [1.897433, 1.682882, 8.089757], [3.818494, 3.420712, 7.208749], [7.595253, 0.853484, 6.311911], [1.889272, 2.633471, 5.673442], [1.89911, 5.096969, 15.009622], [3.801994, 6.787594, 16.185672], [1.902346, 8.512215, 16.847604], [1.902252, 5.950794, 17.708639], [3.805017, 7.678188, 18.608209], [3.802844, 5.117841, 19.430652], [3.804387, 5.957183, 0.814677], [5.679446, 7.691574, 1.723374], [5.715722, 5.116172, 2.583251], [3.826629, 6.79612, 3.256902], [3.815604, 4.306381, 4.451395], [3.796111, 6.776508, 13.822414], [5.698311, 8.49898, 13.200115], [1.895651, 5.94996, 12.286664], [3.795216, 7.673124, 11.40664], [3.797015, 5.101854, 10.628589], [1.898236, 6.801252, 9.748231], [3.789662, 8.5017, 8.866938], [3.79857, 5.934953, 8.097042], [5.676436, 7.66463, 7.202354], [1.891072, 5.132332, 6.297148], [3.824789, 6.780357, 5.645255], [3.796819, 0.851766, 15.006204], [5.700239, 2.544465, 16.190334], [3.798823, 4.262582, 16.847314], [3.804246, 1.703624, 17.715328], [5.704131, 3.427368, 18.620135], [5.69792, 0.865896, 19.423716], [5.691968, 1.705614, 0.831681], [7.593262, 3.436357, 1.709612], [7.600693, 0.86768, 2.56115], [5.732218, 2.611277, 3.263786], [5.757372, 8.481098, 4.451257], [5.695309, 2.526971, 13.82539], [7.595696, 4.250296, 13.202383], [3.795787, 1.704401, 12.281629], [5.698693, 3.425298, 11.396783], [5.694284, 0.854092, 10.621677], [3.797843, 2.552167, 9.737429], [5.693961, 4.258531, 8.870228], [5.686597, 1.681988, 8.078931], [7.586586, 3.40896, 7.216803], [3.802999, 0.879287, 6.18192], [5.728314, 2.59177, 5.635536], [5.696484, 5.097603, 15.010509], [7.602875, 6.79023, 16.188374], [5.69978, 8.510297, 16.823957], [5.70228, 5.95038, 17.70829], [7.598542, 7.683637, 18.612816], [7.599844, 5.121202, 19.42237], [7.599102, 5.960026, 0.81604], [1.906033, 7.661409, 1.708402], [1.896952, 5.141924, 2.574785], [7.56852, 6.831328, 3.245892], [7.618925, 4.256229, 4.451989], [7.595526, 6.777592, 13.825711], [1.894657, 8.499288, 13.202192], [5.69817, 5.951342, 12.284873], [7.595992, 7.676358, 11.394583], [7.595476, 5.102852, 10.628099], [5.693841, 6.808655, 9.743474], [7.596791, 8.502121, 8.859786], [7.593932, 5.936538, 8.094233], [1.899167, 7.633751, 7.213815], [5.709027, 5.09985, 6.292476], [7.556846, 6.809578, 5.653478], [2.946598, 1.332806, 4.441981]]}, "relaxed_by_dft_angstrom": {"symbols": ["Rh", "Rh", "Rh", "Rh", "Rh", "Rh", "Rh", "Rh", "Rh", "Rh", "Rh", "Rh", "Rh", "Rh", "Rh", "Rh", "Rh", "Rh", "Rh", "Rh", "Rh", "Rh", "Rh", "Rh", "Rh", "Rh", "Rh", "Rh", "Rh", "Rh", "Rh", "Rh", "Rh", "Rh", "Rh", "Rh", "Rh", "Rh", "Rh", "Rh", "Rh", "Rh", "Rh", "Rh", "Rh", "Rh", "Rh", "Rh", "Rh", "Rh", "Rh", "Rh", "Rh", "Rh", "Rh", "Rh", "Rh", "Rh", "Rh", "Rh", "Rh", "Rh", "Rh", "Rh", "Rh", "Rh", "Rh", "Rh", "Rh", "Rh", "Rh", "Rh", "Rh", "Rh", "Rh", "Rh", "Rh", "Rh", "Rh", "Rh", "Rh", "Rh", "Rh", "Rh", "Rh", "Rh", "Rh", "Rh", "C"], "cell": [[7.5994, 0.0, 0.0], [0.0, 8.496387, 0.0], [1.89985, 0.849639, 19.427952]], "positions": [[7.599659, 0.851074, 15.009606], [1.901486, 2.536219, 16.191776], [7.604898, 4.260546, 16.843362], [7.596429, 1.700642, 17.713298], [1.901488, 3.432278, 18.615676], [9.50052, 0.865331, 19.429229], [1.901701, 1.70154, 0.819412], [3.81645, 3.446334, 1.721029], [3.819689, 0.890367, 2.683314], [1.888541, 2.633701, 3.236696], [1.864118, 8.227043, 4.459453], [1.89626, 2.529263, 13.825941], [3.796779, 4.248014, 13.199649], [7.59723, 1.702139, 12.286205], [1.892948, 3.426316, 11.393811], [1.898042, 0.853752, 10.62244], [7.597305, 2.554166, 9.741285], [1.899549, 4.255796, 8.859668], [1.896894, 1.682419, 8.089116], [3.812849, 3.422263, 7.202916], [7.58262, 0.856321, 6.316475], [1.880632, 2.632326, 5.669242], [1.900055, 5.093577, 15.004079], [3.799142, 6.784212, 16.186428], [1.901773, 8.510581, 16.849342], [1.902127, 5.949849, 17.711804], [3.8055, 7.681564, 18.608652], [3.804558, 5.118218, 19.431426], [3.801524, 5.956233, 0.812992], [5.682206, 7.68597, 1.723446], [5.709236, 5.114594, 2.585796], [3.824394, 6.793403, 3.258093], [3.822098, 4.314752, 4.449939], [3.795854, 6.775369, 13.824777], [5.698759, 8.498722, 13.20178], [1.895817, 5.948153, 12.288517], [3.794754, 7.671361, 11.409284], [3.797916, 5.102415, 10.631236], [1.899512, 6.804584, 9.747885], [3.792364, 8.507393, 8.859893], [3.797005, 5.935107, 8.099188], [5.680963, 7.660535, 7.203273], [1.89369, 5.135637, 6.293301], [3.823472, 6.783565, 5.644486], [3.797229, 0.849797, 15.003748], [5.69994, 2.542319, 16.191122], [3.796485, 4.260181, 16.845731], [3.804624, 1.69938, 17.71364], [5.703082, 3.427199, 18.618791], [5.699922, 0.869876, 19.429963], [5.693972, 1.706082, 0.829675], [7.60105, 3.440229, 1.709978], [7.588432, 0.866635, 2.556661], [5.736161, 2.614688, 3.265321], [5.765777, 8.481857, 4.447819], [5.695246, 2.526689, 13.826207], [7.595244, 4.24955, 13.205467], [3.795369, 1.703556, 12.283468], [5.700804, 3.426399, 11.395964], [5.694761, 0.85357, 10.623763], [3.798081, 2.551478, 9.739089], [5.691792, 4.259356, 8.869535], [5.688217, 1.685553, 8.081821], [7.59429, 3.415297, 7.214938], [3.814676, 0.883263, 6.193683], [5.733103, 2.597409, 5.63613], [5.697671, 5.096876, 15.008074], [7.605009, 6.789725, 16.189338], [5.696572, 8.506837, 16.818623], [5.700533, 5.948351, 17.70412], [7.59475, 7.682592, 18.611417], [7.594741, 5.120569, 19.421524], [7.598172, 5.955702, 0.818556], [1.904147, 7.664617, 1.715511], [1.896873, 5.140603, 2.580455], [7.570292, 6.824143, 3.244556], [7.619807, 4.265614, 4.449028], [7.596603, 6.777233, 13.827821], [1.895269, 8.499149, 13.202763], [5.699383, 5.95097, 12.288258], [7.596965, 7.675951, 11.393837], [7.595297, 5.104024, 10.627072], [5.692809, 6.80889, 9.744471], [7.596268, 8.500393, 8.859829], [7.595889, 5.933805, 8.093131], [1.897234, 7.641603, 7.205552], [5.703245, 5.10319, 6.288984], [7.559381, 6.806793, 5.656938], [2.969061, 1.318877, 4.440739]]}}, {"cell": "clean Σ9(221) tilt boundary", "k_mesh": [4, 4, 2], "energy_eV": -615856.3910071611, "stress_GPa": [[0.2942, -0.0, -0.0], [-0.0, -0.4854, -0.0], [-0.0, -0.0, -0.7075]], "total_site_moment_bohr_magnetons": 0.0, "start_made_by": "relaxation in the learned potential PET-OMat", "start_angstrom": {"symbols": ["Rh", "Rh", "Rh", "Rh", "Rh", "Rh", "Rh", "Rh", "Rh", "Rh", "Rh", "Rh", "Rh", "Rh", "Rh", "Rh", "Rh", "Rh", "Rh", "Rh", "Rh", "Rh", "Rh", "Rh", "Rh", "Rh", "Rh", "Rh", "Rh", "Rh", "Rh", "Rh", "Rh", "Rh", "Rh", "Rh", "Rh", "Rh", "Rh", "Rh", "Rh", "Rh", "Rh", "Rh", "Rh", "Rh", "Rh", "Rh", "Rh", "Rh", "Rh", "Rh", "Rh", "Rh", "Rh", "Rh", "Rh", "Rh", "Rh", "Rh", "Rh", "Rh", "Rh", "Rh", "Rh", "Rh", "Rh", "Rh", "Rh", "Rh", "Rh", "Rh", "Rh", "Rh", "Rh", "Rh", "Rh", "Rh", "Rh", "Rh", "Rh", "Rh", "Rh", "Rh", "Rh", "Rh", "Rh", "Rh", "Rh", "Rh", "Rh", "Rh", "Rh", "Rh", "Rh", "Rh"], "cell": [[8.060381, -0.0, -0.0], [-0.0, 8.060381, -0.0], [0.0, 0.0, 20.782022]], "positions": [[3.3586, 7.579174, 16.051456], [4.701997, 1.852554, 16.621307], [3.3586, 4.03587, 17.299337], [4.701997, 6.291034, 17.965432], [3.3586, 0.482644, 18.555604], [4.701997, 2.700612, 19.188815], [3.3586, 4.92499, 19.835748], [4.701997, 7.198304, 20.455529], [0.671807, 1.362302, 0.320441], [2.015203, 3.58027, 0.953652], [0.671807, 5.832261, 1.543824], [2.015203, 0.027043, 2.209919], [0.671807, 2.21036, 2.887949], [2.015203, 4.54412, 3.4578], [0.671807, 6.694467, 4.010562], [2.015203, 2.664277, 5.107683], [2.015203, 5.428828, 15.498694], [3.3586, 1.398637, 14.401573], [2.015203, 3.548984, 13.848811], [3.3586, 5.882744, 13.27896], [2.015203, 8.066061, 12.600929], [3.3586, 2.260843, 11.934835], [2.015203, 4.512834, 11.344663], [3.3586, 6.730802, 10.711452], [2.015203, 0.8948, 10.064519], [3.3586, 3.168114, 9.444737], [2.015203, 5.392493, 8.797804], [3.3586, 7.61046, 8.164593], [2.015203, 1.80207, 7.574421], [3.3586, 4.057234, 6.908327], [2.015203, 6.240551, 6.230296], [3.3586, 0.51393, 5.660445], [6.045394, 7.579174, 16.051456], [7.388791, 1.852554, 16.621307], [6.045394, 4.03587, 17.299337], [7.388791, 6.291034, 17.965432], [6.045394, 0.482644, 18.555604], [7.388791, 2.700612, 19.188815], [6.045394, 4.92499, 19.835748], [7.388791, 7.198304, 20.455529], [3.3586, 1.362302, 0.320441], [4.701997, 3.58027, 0.953652], [3.3586, 5.832261, 1.543824], [4.701997, 0.027043, 2.209919], [3.3586, 2.21036, 2.887949], [4.701997, 4.54412, 3.4578], [3.3586, 6.694467, 4.010562], [4.701997, 2.664277, 5.107683], [4.701997, 5.428828, 15.498694], [6.045394, 1.398637, 14.401573], [4.701997, 3.548984, 13.848811], [6.045394, 5.882744, 13.27896], [4.701997, 8.066061, 12.600929], [6.045394, 2.260843, 11.934835], [4.701997, 4.512834, 11.344663], [6.045394, 6.730802, 10.711452], [4.701997, 0.8948, 10.064519], [6.045394, 3.168114, 9.444737], [4.701997, 5.392493, 8.797804], [6.045394, 7.61046, 8.164593], [4.701997, 1.80207, 7.574421], [6.045394, 4.057234, 6.908327], [4.701997, 6.240551, 6.230296], [6.045394, 0.51393, 5.660445], [0.671807, 7.579174, 16.051456], [2.015203, 1.852554, 16.621307], [0.671807, 4.03587, 17.299337], [2.015203, 6.291034, 17.965432], [0.671807, 0.482644, 18.555604], [2.015203, 2.700612, 19.188815], [0.671807, 4.92499, 19.835748], [2.015203, 7.198304, 20.455529], [6.045394, 1.362302, 0.320441], [7.388791, 3.58027, 0.953652], [6.045394, 5.832261, 1.543824], [7.388791, 0.027043, 2.209919], [6.045394, 2.21036, 2.887949], [7.388791, 4.54412, 3.4578], [6.045394, 6.694467, 4.010562], [7.388791, 2.664277, 5.107683], [7.388791, 5.428828, 15.498694], [0.671807, 1.398637, 14.401573], [7.388791, 3.548984, 13.848811], [0.671807, 5.882744, 13.27896], [7.388791, 8.066061, 12.600929], [0.671807, 2.260843, 11.934835], [7.388791, 4.512834, 11.344663], [0.671807, 6.730802, 10.711452], [7.388791, 0.8948, 10.064519], [0.671807, 3.168114, 9.444737], [7.388791, 5.392493, 8.797804], [0.671807, 7.61046, 8.164593], [7.388791, 1.80207, 7.574421], [0.671807, 4.057234, 6.908327], [7.388791, 6.240551, 6.230296], [0.671807, 0.51393, 5.660445]]}, "relaxed_by_dft_angstrom": {"symbols": ["Rh", "Rh", "Rh", "Rh", "Rh", "Rh", "Rh", "Rh", "Rh", "Rh", "Rh", "Rh", "Rh", "Rh", "Rh", "Rh", "Rh", "Rh", "Rh", "Rh", "Rh", "Rh", "Rh", "Rh", "Rh", "Rh", "Rh", "Rh", "Rh", "Rh", "Rh", "Rh", "Rh", "Rh", "Rh", "Rh", "Rh", "Rh", "Rh", "Rh", "Rh", "Rh", "Rh", "Rh", "Rh", "Rh", "Rh", "Rh", "Rh", "Rh", "Rh", "Rh", "Rh", "Rh", "Rh", "Rh", "Rh", "Rh", "Rh", "Rh", "Rh", "Rh", "Rh", "Rh", "Rh", "Rh", "Rh", "Rh", "Rh", "Rh", "Rh", "Rh", "Rh", "Rh", "Rh", "Rh", "Rh", "Rh", "Rh", "Rh", "Rh", "Rh", "Rh", "Rh", "Rh", "Rh", "Rh", "Rh", "Rh", "Rh", "Rh", "Rh", "Rh", "Rh", "Rh", "Rh"], "cell": [[8.060381, 0.0, 0.0], [0.0, 8.060381, 0.0], [0.0, 0.0, 20.782022]], "positions": [[3.3586, 7.581341, 16.048625], [4.701997, 1.863163, 16.630248], [3.3586, 4.046292, 17.308897], [4.701997, 6.29341, 17.966564], [3.3586, 0.483321, 18.555436], [4.701997, 2.701338, 19.191984], [3.3586, 4.923671, 19.841101], [4.701997, 7.199623, 20.450177], [0.671807, 1.361575, 0.317271], [2.015203, 3.579593, 0.95382], [0.671807, 5.829884, 1.542692], [2.015203, 0.016621, 2.200359], [0.671807, 2.199751, 2.879008], [2.015203, 4.541954, 3.460631], [0.671807, 6.699629, 4.013869], [2.015203, 2.669439, 5.104376], [2.015203, 5.423666, 15.495387], [3.3586, 1.393475, 14.40488], [2.015203, 3.551151, 13.851642], [3.3586, 5.893353, 13.270019], [2.015203, 8.076483, 12.59137], [3.3586, 2.26322, 11.933703], [2.015203, 4.513511, 11.344831], [3.3586, 6.731529, 10.708282], [2.015203, 0.893481, 10.059166], [3.3586, 3.169433, 9.45009], [2.015203, 5.391766, 8.800973], [3.3586, 7.609784, 8.164425], [2.015203, 1.799694, 7.575553], [3.3586, 4.046812, 6.917886], [2.015203, 6.229941, 6.239237], [3.3586, 0.511763, 5.657614], [6.045394, 7.581341, 16.048625], [7.388791, 1.863163, 16.630248], [6.045394, 4.046292, 17.308897], [7.388791, 6.29341, 17.966564], [6.045394, 0.483321, 18.555436], [7.388791, 2.701338, 19.191984], [6.045394, 4.923671, 19.841101], [7.388791, 7.199623, 20.450177], [3.3586, 1.361575, 0.317271], [4.701997, 3.579593, 0.95382], [3.3586, 5.829884, 1.542692], [4.701997, 0.016621, 2.200359], [3.3586, 2.199751, 2.879008], [4.701997, 4.541954, 3.460631], [3.3586, 6.699629, 4.013869], [4.701997, 2.669439, 5.104376], [4.701997, 5.423666, 15.495387], [6.045394, 1.393475, 14.40488], [4.701997, 3.551151, 13.851642], [6.045394, 5.893353, 13.270019], [4.701997, 8.076483, 12.59137], [6.045394, 2.26322, 11.933703], [4.701997, 4.513511, 11.344831], [6.045394, 6.731529, 10.708282], [4.701997, 0.893481, 10.059166], [6.045394, 3.169433, 9.45009], [4.701997, 5.391766, 8.800973], [6.045394, 7.609784, 8.164425], [4.701997, 1.799694, 7.575553], [6.045394, 4.046812, 6.917886], [4.701997, 6.229941, 6.239237], [6.045394, 0.511763, 5.657614], [0.671807, 7.581341, 16.048625], [2.015203, 1.863163, 16.630248], [0.671807, 4.046292, 17.308897], [2.015203, 6.29341, 17.966564], [0.671807, 0.483321, 18.555436], [2.015203, 2.701338, 19.191984], [0.671807, 4.923671, 19.841101], [2.015203, 7.199623, 20.450177], [6.045394, 1.361575, 0.317271], [7.388791, 3.579593, 0.95382], [6.045394, 5.829884, 1.542692], [7.388791, 0.016621, 2.200359], [6.045394, 2.199751, 2.879008], [7.388791, 4.541954, 3.460631], [6.045394, 6.699629, 4.013869], [7.388791, 2.669439, 5.104376], [7.388791, 5.423666, 15.495387], [0.671807, 1.393475, 14.40488], [7.388791, 3.551151, 13.851642], [0.671807, 5.893353, 13.270019], [7.388791, 8.076483, 12.59137], [0.671807, 2.26322, 11.933703], [7.388791, 4.513511, 11.344831], [0.671807, 6.731529, 10.708282], [7.388791, 0.893481, 10.059166], [0.671807, 3.169433, 9.45009], [7.388791, 5.391766, 8.800973], [0.671807, 7.609784, 8.164425], [7.388791, 1.799694, 7.575553], [0.671807, 4.046812, 6.917886], [7.388791, 6.229941, 6.239237], [0.671807, 0.511763, 5.657614]]}}, {"cell": "Σ9(221) tilt boundary with one C", "site": "interstitial, with like sites only 2.69 Å apart, 5 neighbours at 1.97–2.02 Å and the next at 3.06", "energy_from_the_grain_eV": -0.606, "k_mesh": [4, 4, 2], "energy_eV": -616107.6066651237, "stress_GPa": [[-0.6877, -0.0, -0.0], [-0.0, -1.7781, 0.167], [-0.0, 0.167, -2.0428]], "total_site_moment_bohr_magnetons": 0.0, "start_made_by": "relaxation in the learned potential PET-OMat", "start_angstrom": {"symbols": ["Rh", "Rh", "Rh", "Rh", "Rh", "Rh", "Rh", "Rh", "Rh", "Rh", "Rh", "Rh", "Rh", "Rh", "Rh", "Rh", "Rh", "Rh", "Rh", "Rh", "Rh", "Rh", "Rh", "Rh", "Rh", "Rh", "Rh", "Rh", "Rh", "Rh", "Rh", "Rh", "Rh", "Rh", "Rh", "Rh", "Rh", "Rh", "Rh", "Rh", "Rh", "Rh", "Rh", "Rh", "Rh", "Rh", "Rh", "Rh", "Rh", "Rh", "Rh", "Rh", "Rh", "Rh", "Rh", "Rh", "Rh", "Rh", "Rh", "Rh", "Rh", "Rh", "Rh", "Rh", "Rh", "Rh", "Rh", "Rh", "Rh", "Rh", "Rh", "Rh", "Rh", "Rh", "Rh", "Rh", "Rh", "Rh", "Rh", "Rh", "Rh", "Rh", "Rh", "Rh", "Rh", "Rh", "Rh", "Rh", "Rh", "Rh", "Rh", "Rh", "Rh", "Rh", "Rh", "Rh", "C"], "cell": [[8.060381, 0.0, 0.0], [0.0, 8.060381, 0.0], [0.0, 0.0, 20.782022]], "positions": [[3.355899, 7.59755, 16.052555], [4.698756, 1.887358, 16.623644], [3.355899, 4.068658, 17.303641], [4.699575, 6.31691, 17.96229], [3.355899, 0.506305, 18.551168], [4.699713, 2.727343, 19.179776], [3.355899, 4.951118, 19.829325], [4.698778, 7.222421, 20.441937], [0.669298, 1.392432, 0.298625], [2.012674, 3.616563, 0.936032], [0.662764, 5.854139, 1.540416], [2.010499, 0.048742, 2.18404], [0.681724, 2.24276, 2.823885], [2.020021, 4.567346, 3.464206], [0.693728, 6.770138, 3.997416], [2.033005, 2.618971, 5.073757], [2.013465, 5.444707, 15.495148], [3.355899, 1.390554, 14.408785], [2.013169, 3.548123, 13.873642], [3.355899, 5.881369, 13.27228], [2.013965, 8.063442, 12.60362], [3.355899, 2.255441, 11.949489], [2.013414, 4.499045, 11.358775], [3.355899, 6.710588, 10.713921], [2.017335, 0.884585, 10.083021], [3.355899, 3.15634, 9.466163], [2.00731, 5.368191, 8.804523], [3.355899, 7.593627, 8.189765], [2.011419, 1.791714, 7.59541], [3.355899, 4.021475, 6.906685], [2.03822, 6.219451, 6.230941], [3.355899, 0.47952, 5.705954], [6.042843, 7.59549, 16.052476], [7.38609, 1.887392, 16.625538], [6.041897, 4.070696, 17.303743], [7.38609, 6.317157, 17.965313], [6.042104, 0.50564, 18.548412], [7.38609, 2.722474, 19.171297], [6.043188, 4.949367, 19.833278], [7.38609, 7.223004, 20.44715], [3.355899, 1.388364, 0.302473], [4.699124, 3.616563, 0.936032], [3.355899, 5.857634, 1.533522], [4.701299, 0.048742, 2.18404], [3.355899, 2.244352, 2.832154], [4.691777, 4.567346, 3.464206], [3.355899, 6.739175, 3.996531], [4.678793, 2.618971, 5.073757], [4.698333, 5.444707, 15.495148], [6.042191, 1.388681, 14.409252], [4.698629, 3.548123, 13.873642], [6.041833, 5.88103, 13.276758], [4.697833, 8.063442, 12.60362], [6.041911, 2.251246, 11.957905], [4.698384, 4.499045, 11.358775], [6.037768, 6.715042, 10.725508], [4.694463, 0.884585, 10.083021], [6.049638, 3.149257, 9.479172], [4.704488, 5.368191, 8.804523], [6.032289, 7.587385, 8.204123], [4.700379, 1.791714, 7.59541], [6.000506, 4.01078, 6.920093], [4.673578, 6.219451, 6.230941], [6.024621, 0.479744, 5.728324], [0.668955, 7.59549, 16.052476], [2.013042, 1.887358, 16.623644], [0.669901, 4.070696, 17.303743], [2.012223, 6.31691, 17.96229], [0.669694, 0.50564, 18.548412], [2.012085, 2.727343, 19.179776], [0.66861, 4.949367, 19.833278], [2.01302, 7.222421, 20.441937], [6.0425, 1.392432, 0.298625], [7.38609, 3.61438, 0.932199], [6.049034, 5.854139, 1.540416], [7.38609, 0.050089, 2.185993], [6.030074, 2.24276, 2.823885], [7.38609, 4.581915, 3.521653], [6.01807, 6.770138, 3.997416], [7.38609, 2.522789, 5.028709], [7.38609, 5.44446, 15.497235], [0.669607, 1.388681, 14.409252], [7.38609, 3.548545, 13.876815], [0.669965, 5.88103, 13.276758], [7.38609, 8.062869, 12.605858], [0.669887, 2.251246, 11.957905], [7.38609, 4.497791, 11.365231], [0.67403, 6.715042, 10.725508], [7.38609, 0.878107, 10.087307], [0.66216, 3.149257, 9.479172], [7.38609, 5.37558, 8.858963], [0.679509, 7.587385, 8.204123], [7.38609, 1.750625, 7.627106], [0.711292, 4.01078, 6.920093], [7.38609, 6.280694, 6.263885], [0.687177, 0.479744, 5.728324], [7.38609, 4.458344, 5.516461]]}, "relaxed_by_dft_angstrom": {"symbols": ["Rh", "Rh", "Rh", "Rh", "Rh", "Rh", "Rh", "Rh", "Rh", "Rh", "Rh", "Rh", "Rh", "Rh", "Rh", "Rh", "Rh", "Rh", "Rh", "Rh", "Rh", "Rh", "Rh", "Rh", "Rh", "Rh", "Rh", "Rh", "Rh", "Rh", "Rh", "Rh", "Rh", "Rh", "Rh", "Rh", "Rh", "Rh", "Rh", "Rh", "Rh", "Rh", "Rh", "Rh", "Rh", "Rh", "Rh", "Rh", "Rh", "Rh", "Rh", "Rh", "Rh", "Rh", "Rh", "Rh", "Rh", "Rh", "Rh", "Rh", "Rh", "Rh", "Rh", "Rh", "Rh", "Rh", "Rh", "Rh", "Rh", "Rh", "Rh", "Rh", "Rh", "Rh", "Rh", "Rh", "Rh", "Rh", "Rh", "Rh", "Rh", "Rh", "Rh", "Rh", "Rh", "Rh", "Rh", "Rh", "Rh", "Rh", "Rh", "Rh", "Rh", "Rh", "Rh", "Rh", "C"], "cell": [[8.060381, 0.0, 0.0], [0.0, 8.060381, 0.0], [0.0, 0.0, 20.782022]], "positions": [[3.355899, 7.597333, 16.05145], [4.698624, 1.88695, 16.621903], [3.355899, 4.066574, 17.302611], [4.699636, 6.316051, 17.961537], [3.355899, 0.50605, 18.549149], [4.700272, 2.724363, 19.180181], [3.355899, 4.948465, 19.827052], [4.698132, 7.222712, 20.439248], [0.669646, 1.388033, 0.303771], [2.009624, 3.612441, 0.935044], [0.665984, 5.855121, 1.535469], [2.011575, 0.042872, 2.188017], [0.677443, 2.236409, 2.833752], [2.024127, 4.557951, 3.451715], [0.693527, 6.755829, 3.995989], [2.036057, 2.623978, 5.078385], [2.01328, 5.44443, 15.495812], [3.355899, 1.392102, 14.40824], [2.013027, 3.549102, 13.873878], [3.355899, 5.878266, 13.27295], [2.014612, 8.060613, 12.608724], [3.355899, 2.25719, 11.951811], [2.014189, 4.499703, 11.358879], [3.355899, 6.713986, 10.71896], [2.016629, 0.89155, 10.087884], [3.355899, 3.157854, 9.465053], [2.007586, 5.370723, 8.807349], [3.355899, 7.605337, 8.199901], [2.009497, 1.795178, 7.595207], [3.355899, 4.030936, 6.906023], [2.039435, 6.234309, 6.242151], [3.355899, 0.481748, 5.695026], [6.043002, 7.5937, 16.050655], [7.38609, 1.888723, 16.621664], [6.041371, 4.069147, 17.30302], [7.38609, 6.315934, 17.964915], [6.042313, 0.502794, 18.548385], [7.38609, 2.714859, 19.167099], [6.04313, 4.945768, 19.82994], [7.38609, 7.220936, 20.44653], [3.355899, 1.385223, 0.307009], [4.702174, 3.612441, 0.935044], [3.355899, 5.85733, 1.527985], [4.700223, 0.042872, 2.188017], [3.355899, 2.236704, 2.836059], [4.687671, 4.557951, 3.451715], [3.355899, 6.72278, 3.999316], [4.675741, 2.623978, 5.078385], [4.698519, 5.44443, 15.495812], [6.04126, 1.390889, 14.410179], [4.698772, 3.549102, 13.873878], [6.042161, 5.878525, 13.275676], [4.697186, 8.060613, 12.608724], [6.041615, 2.25342, 11.961805], [4.69761, 4.499703, 11.358879], [6.038102, 6.718738, 10.726867], [4.695169, 0.89155, 10.087884], [6.0495, 3.150871, 9.475573], [4.704213, 5.370723, 8.807349], [6.030463, 7.594248, 8.210279], [4.702301, 1.795178, 7.595207], [6.002311, 4.023374, 6.912214], [4.672363, 6.234309, 6.242151], [6.018935, 0.47854, 5.719599], [0.668796, 7.5937, 16.050655], [2.013174, 1.88695, 16.621903], [0.670427, 4.069147, 17.30302], [2.012162, 6.316051, 17.961537], [0.669485, 0.502794, 18.548385], [2.011526, 2.724363, 19.180181], [0.668668, 4.945768, 19.82994], [2.013667, 7.222712, 20.439248], [6.042153, 1.388033, 0.303771], [7.38609, 3.609724, 0.930139], [6.045815, 5.855121, 1.535469], [7.38609, 0.039248, 2.190901], [6.034355, 2.236409, 2.833752], [7.38609, 4.571232, 3.496622], [6.018271, 6.755829, 3.995989], [7.38609, 2.531934, 5.043522], [7.38609, 5.444154, 15.497283], [0.670538, 1.390889, 14.410179], [7.38609, 3.548215, 13.877847], [0.669637, 5.878525, 13.275676], [7.38609, 8.059607, 12.6092], [0.670183, 2.25342, 11.961805], [7.38609, 4.497077, 11.364083], [0.673696, 6.718738, 10.726867], [7.38609, 0.883187, 10.089719], [0.662298, 3.150871, 9.475573], [7.38609, 5.376908, 8.854311], [0.681335, 7.594248, 8.210279], [7.38609, 1.750151, 7.620568], [0.709488, 4.023374, 6.912214], [7.38609, 6.295506, 6.270803], [0.692863, 0.47854, 5.719599], [7.38609, 4.47383, 5.509442]]}}, {"cell": "Σ9(221) tilt boundary with one C", "site": "interstitial, with like sites only 2.69 Å apart, 6 neighbours at 2.07–2.16 Å and the next at 2.82", "energy_from_the_grain_eV": -0.411, "k_mesh": [4, 4, 2], "energy_eV": -616107.421284561, "stress_GPa": [[-0.3515, -0.0, -0.0], [-0.0, -1.4392, 0.4108], [-0.0, 0.4108, -1.6636]], "total_site_moment_bohr_magnetons": 0.0, "start_made_by": "relaxation in the learned potential PET-OMat", "start_angstrom": {"symbols": ["Rh", "Rh", "Rh", "Rh", "Rh", "Rh", "Rh", "Rh", "Rh", "Rh", "Rh", "Rh", "Rh", "Rh", "Rh", "Rh", "Rh", "Rh", "Rh", "Rh", "Rh", "Rh", "Rh", "Rh", "Rh", "Rh", "Rh", "Rh", "Rh", "Rh", "Rh", "Rh", "Rh", "Rh", "Rh", "Rh", "Rh", "Rh", "Rh", "Rh", "Rh", "Rh", "Rh", "Rh", "Rh", "Rh", "Rh", "Rh", "Rh", "Rh", "Rh", "Rh", "Rh", "Rh", "Rh", "Rh", "Rh", "Rh", "Rh", "Rh", "Rh", "Rh", "Rh", "Rh", "Rh", "Rh", "Rh", "Rh", "Rh", "Rh", "Rh", "Rh", "Rh", "Rh", "Rh", "Rh", "Rh", "Rh", "Rh", "Rh", "Rh", "Rh", "Rh", "Rh", "Rh", "Rh", "Rh", "Rh", "Rh", "Rh", "Rh", "Rh", "Rh", "Rh", "Rh", "Rh", "C"], "cell": [[8.060381, 0.0, 0.0], [0.0, 8.060381, 0.0], [0.0, 0.0, 20.782022]], "positions": [[3.359074, 7.605496, 16.067126], [4.703055, 1.905691, 16.617182], [3.359074, 4.086777, 17.305309], [4.703044, 6.328525, 17.966867], [3.359074, 0.524701, 18.551386], [4.702049, 2.744046, 19.17868], [3.359074, 4.962665, 19.836032], [4.705579, 7.24, 20.444859], [0.672352, 1.417749, 0.297866], [2.02108, 3.637273, 0.951672], [0.676688, 5.869276, 1.54517], [2.005244, 0.065575, 2.173889], [0.669699, 2.267802, 2.835236], [2.010813, 4.565607, 3.55595], [0.638915, 6.788284, 3.986107], [1.985821, 2.546326, 5.08458], [2.015637, 5.458097, 15.491086], [3.359074, 1.370348, 14.404159], [2.014552, 3.533844, 13.885918], [3.359074, 5.854724, 13.262988], [2.015335, 8.040108, 12.602137], [3.359074, 2.231001, 11.963545], [2.016849, 4.476432, 11.354932], [3.359074, 6.689117, 10.713386], [2.016744, 0.857844, 10.079671], [3.359074, 3.129232, 9.480617], [2.018121, 5.335499, 8.802705], [3.359074, 7.563072, 8.195207], [2.017527, 1.772442, 7.613247], [3.359074, 3.99342, 6.818094], [1.995209, 6.18667, 6.221369], [3.359074, 0.495922, 5.748483], [6.046184, 7.605716, 16.068454], [7.389265, 1.908776, 16.610711], [6.045575, 4.085352, 17.304598], [7.389265, 6.326916, 17.968084], [6.045838, 0.523738, 18.553012], [7.389265, 2.746667, 19.177351], [6.045417, 4.964667, 19.838653], [7.389265, 7.242584, 20.44092], [3.359074, 1.415168, 0.303382], [4.697068, 3.637273, 0.951672], [3.359074, 5.882536, 1.511829], [4.712905, 0.065575, 2.173889], [3.359074, 2.248135, 2.849835], [4.707335, 4.565607, 3.55595], [3.359074, 6.865581, 3.982986], [4.732328, 2.546326, 5.08458], [4.702511, 5.458097, 15.491086], [6.045652, 1.367776, 14.403221], [4.703597, 3.533844, 13.885918], [6.046143, 5.856732, 13.266011], [4.702814, 8.040108, 12.602137], [6.04531, 2.234651, 11.950353], [4.7013, 4.476432, 11.354932], [6.044094, 6.688138, 10.713454], [4.701405, 0.857844, 10.079671], [6.044588, 3.136864, 9.469577], [4.700027, 5.335499, 8.802705], [6.052659, 7.566158, 8.200971], [4.700621, 1.772442, 7.613247], [6.068054, 3.975351, 6.925817], [4.72294, 6.18667, 6.221369], [6.048067, 0.451058, 5.741646], [0.671964, 7.605716, 16.068454], [2.015093, 1.905691, 16.617182], [0.672574, 4.085352, 17.304598], [2.015104, 6.328525, 17.966867], [0.672311, 0.523738, 18.553012], [2.016099, 2.744046, 19.17868], [0.672732, 4.964667, 19.838653], [2.012569, 7.24, 20.444859], [6.045796, 1.417749, 0.297866], [7.389265, 3.63745, 0.944251], [6.04146, 5.869276, 1.54517], [7.389265, 0.079263, 2.175614], [6.04845, 2.267802, 2.835236], [7.389265, 4.581832, 3.504498], [6.079233, 6.788284, 3.986107], [7.389265, 2.595383, 5.084396], [7.389265, 5.45719, 15.491967], [0.672496, 1.367776, 14.403221], [7.389265, 3.531605, 13.887003], [0.672005, 5.856732, 13.266011], [7.389265, 8.039987, 12.598508], [0.672838, 2.234651, 11.950353], [7.389265, 4.477706, 11.361836], [0.674054, 6.688138, 10.713454], [7.389265, 0.86543, 10.090568], [0.673561, 3.136864, 9.469577], [7.389265, 5.345538, 8.802085], [0.665489, 7.566158, 8.200971], [7.389265, 1.764087, 7.604944], [0.650095, 3.975351, 6.925817], [7.389265, 6.169989, 6.222869], [0.670081, 0.451058, 5.741646], [3.359074, 5.045058, 5.044315]]}, "relaxed_by_dft_angstrom": {"symbols": ["Rh", "Rh", "Rh", "Rh", "Rh", "Rh", "Rh", "Rh", "Rh", "Rh", "Rh", "Rh", "Rh", "Rh", "Rh", "Rh", "Rh", "Rh", "Rh", "Rh", "Rh", "Rh", "Rh", "Rh", "Rh", "Rh", "Rh", "Rh", "Rh", "Rh", "Rh", "Rh", "Rh", "Rh", "Rh", "Rh", "Rh", "Rh", "Rh", "Rh", "Rh", "Rh", "Rh", "Rh", "Rh", "Rh", "Rh", "Rh", "Rh", "Rh", "Rh", "Rh", "Rh", "Rh", "Rh", "Rh", "Rh", "Rh", "Rh", "Rh", "Rh", "Rh", "Rh", "Rh", "Rh", "Rh", "Rh", "Rh", "Rh", "Rh", "Rh", "Rh", "Rh", "Rh", "Rh", "Rh", "Rh", "Rh", "Rh", "Rh", "Rh", "Rh", "Rh", "Rh", "Rh", "Rh", "Rh", "Rh", "Rh", "Rh", "Rh", "Rh", "Rh", "Rh", "Rh", "Rh", "C"], "cell": [[8.060381, 0.0, 0.0], [0.0, 8.060381, 0.0], [0.0, 0.0, 20.782022]], "positions": [[3.359074, 7.597022, 16.057399], [4.703606, 1.89925, 16.619818], [3.359074, 4.079819, 17.304192], [4.702802, 6.326397, 17.966191], [3.359074, 0.516903, 18.551647], [4.701714, 2.734763, 19.179605], [3.359074, 4.958444, 19.833387], [4.706799, 7.238048, 20.443878], [0.670814, 1.407607, 0.303478], [2.020102, 3.627004, 0.945166], [0.680699, 5.863709, 1.542806], [2.003401, 0.058716, 2.181758], [0.674852, 2.258299, 2.84662], [2.0096, 4.558773, 3.527367], [0.643386, 6.763023, 3.990438], [1.977948, 2.571404, 5.100486], [2.014699, 5.449242, 15.493823], [3.359074, 1.377568, 14.407687], [2.014545, 3.537618, 13.876977], [3.359074, 5.857309, 13.266996], [2.015677, 8.043398, 12.60562], [3.359074, 2.232668, 11.966016], [2.017324, 4.480037, 11.352726], [3.359074, 6.696209, 10.718763], [2.015532, 0.864528, 10.079267], [3.359074, 3.131607, 9.472236], [2.017303, 5.34687, 8.808896], [3.359074, 7.579489, 8.197343], [2.012903, 1.771388, 7.609913], [3.359074, 4.003662, 6.836662], [1.996249, 6.200369, 6.233291], [3.359074, 0.512523, 5.726605], [6.046256, 7.599737, 16.058089], [7.389265, 1.902255, 16.617804], [6.045736, 4.079161, 17.306373], [7.389265, 6.324852, 17.965598], [6.045484, 0.517996, 18.550001], [7.389265, 2.740468, 19.181676], [6.04532, 4.959951, 19.835577], [7.389265, 7.237516, 20.439838], [3.359074, 1.407057, 0.307689], [4.698046, 3.627004, 0.945166], [3.359074, 5.878122, 1.515292], [4.714747, 0.058716, 2.181758], [3.359074, 2.239057, 2.8579], [4.708548, 4.558773, 3.527367], [3.359074, 6.843726, 3.992691], [4.7402, 2.571404, 5.100486], [4.703449, 5.449242, 15.493823], [6.04803, 1.378106, 14.405741], [4.703604, 3.537618, 13.876977], [6.044664, 5.860275, 13.269159], [4.702472, 8.043398, 12.60562], [6.044836, 2.237434, 11.9513], [4.700825, 4.480037, 11.352726], [6.04496, 6.697098, 10.71796], [4.702617, 0.864528, 10.079267], [6.044439, 3.139826, 9.467785], [4.700845, 5.34687, 8.808896], [6.053392, 7.574271, 8.198498], [4.705246, 1.771388, 7.609913], [6.068883, 3.992994, 6.929395], [4.7219, 6.200369, 6.233291], [6.048638, 0.462827, 5.716723], [0.671892, 7.599737, 16.058089], [2.014543, 1.89925, 16.619818], [0.672412, 4.079161, 17.306373], [2.015346, 6.326397, 17.966191], [0.672665, 0.517996, 18.550001], [2.016435, 2.734763, 19.179605], [0.672829, 4.959951, 19.835577], [2.011349, 7.238048, 20.443878], [6.047335, 1.407607, 0.303478], [7.389265, 3.628642, 0.945505], [6.03745, 5.863709, 1.542806], [7.389265, 0.070325, 2.181319], [6.043297, 2.258299, 2.84662], [7.389265, 4.572857, 3.480061], [6.074762, 6.763023, 3.990438], [7.389265, 2.619049, 5.091099], [7.389265, 5.448479, 15.493559], [0.670118, 1.378106, 14.405741], [7.389265, 3.537071, 13.878068], [0.673485, 5.860275, 13.269159], [7.389265, 8.040786, 12.604454], [0.673313, 2.237434, 11.9513], [7.389265, 4.48203, 11.359561], [0.673188, 6.697098, 10.71796], [7.389265, 0.872216, 10.094087], [0.673709, 3.139826, 9.467785], [7.389265, 5.356706, 8.80694], [0.664756, 7.574271, 8.198498], [7.389265, 1.763079, 7.604226], [0.649265, 3.992994, 6.929395], [7.389265, 6.182911, 6.229072], [0.669511, 0.462827, 5.716723], [3.359074, 5.029274, 5.039241]]}}, {"cell": "Σ9(221) tilt boundary with one C", "site": "interstitial, with like sites only 2.69 Å apart, 6 neighbours at 2.00–2.03 Å and the next at 3.23", "energy_from_the_grain_eV": -0.162, "k_mesh": [4, 4, 2], "energy_eV": -616107.1559392773, "stress_GPa": [[-1.0128, -0.0, -0.0], [-0.0, -1.8801, 0.3296], [-0.0, 0.3296, -2.2721]], "total_site_moment_bohr_magnetons": 0.0, "start_made_by": "relaxation in the learned potential PET-OMat", "start_angstrom": {"symbols": ["Rh", "Rh", "Rh", "Rh", "Rh", "Rh", "Rh", "Rh", "Rh", "Rh", "Rh", "Rh", "Rh", "Rh", "Rh", "Rh", "Rh", "Rh", "Rh", "Rh", "Rh", "Rh", "Rh", "Rh", "Rh", "Rh", "Rh", "Rh", "Rh", "Rh", "Rh", "Rh", "Rh", "Rh", "Rh", "Rh", "Rh", "Rh", "Rh", "Rh", "Rh", "Rh", "Rh", "Rh", "Rh", "Rh", "Rh", "Rh", "Rh", "Rh", "Rh", "Rh", "Rh", "Rh", "Rh", "Rh", "Rh", "Rh", "Rh", "Rh", "Rh", "Rh", "Rh", "Rh", "Rh", "Rh", "Rh", "Rh", "Rh", "Rh", "Rh", "Rh", "Rh", "Rh", "Rh", "Rh", "Rh", "Rh", "Rh", "Rh", "Rh", "Rh", "Rh", "Rh", "Rh", "Rh", "Rh", "Rh", "Rh", "Rh", "Rh", "Rh", "Rh", "Rh", "Rh", "Rh", "C"], "cell": [[8.060381, 0.0, 0.0], [0.0, 8.060381, 0.0], [0.0, 0.0, 20.782022]], "positions": [[3.359074, 7.557658, 16.030549], [4.677432, 1.841395, 16.635747], [3.359074, 4.009316, 17.332552], [4.679127, 6.245614, 17.979074], [3.359074, 0.447554, 18.558598], [4.700331, 2.6741, 19.220207], [3.359074, 4.894956, 19.868984], [4.702388, 7.168601, 20.473863], [0.666778, 1.339603, 0.353089], [2.018405, 3.557263, 0.977015], [0.676602, 5.810817, 1.571883], [2.01768, -0.001624, 2.224415], [0.673827, 2.177373, 2.906116], [2.017965, 4.531907, 3.47037], [0.673563, 6.68371, 4.036524], [2.01589, 2.685165, 5.118401], [2.018489, 5.356352, 15.518993], [3.359074, 1.438779, 14.400236], [2.02209, 3.598189, 13.796674], [3.359074, 5.951757, 13.29706], [2.016257, 8.121502, 12.583615], [3.359074, 2.295353, 11.911776], [2.015929, 4.566764, 11.337326], [3.359074, 6.774506, 10.708943], [2.01644, 0.925967, 10.048968], [3.359074, 3.206573, 9.4449], [2.015438, 5.426891, 8.802123], [3.359074, 7.640778, 8.162855], [2.015797, 1.827746, 7.575413], [3.359074, 4.075501, 6.919255], [2.016416, 6.259046, 6.255227], [3.359074, 0.528878, 5.651188], [6.005133, 7.546382, 15.86831], [7.389265, 1.883998, 16.584052], [6.034919, 4.005095, 17.343146], [7.389265, 6.176896, 18.019806], [5.992209, 0.4663, 18.610938], [7.389265, 2.705116, 19.246872], [6.030968, 4.901271, 19.881944], [7.389265, 7.164504, 20.514763], [3.359074, 1.336386, 0.343421], [4.699743, 3.557263, 0.977015], [3.359074, 5.814804, 1.561966], [4.700468, -0.001624, 2.224415], [3.359074, 2.173237, 2.90786], [4.700184, 4.531907, 3.47037], [3.359074, 6.684301, 4.032837], [4.702258, 2.685165, 5.118401], [4.699659, 5.356352, 15.518993], [6.027987, 1.47752, 14.368866], [4.696059, 3.598189, 13.796674], [6.045206, 5.956152, 13.308229], [4.701891, 8.121502, 12.583615], [6.043753, 2.304159, 11.899063], [4.702219, 4.566764, 11.337326], [6.047028, 6.773895, 10.709832], [4.701708, 0.925967, 10.048968], [6.044772, 3.207631, 9.439266], [4.70271, 5.426891, 8.802123], [6.045848, 7.641942, 8.164686], [4.702351, 1.827746, 7.575413], [6.045827, 4.076045, 6.915882], [4.701732, 6.259046, 6.255227], [6.045693, 0.528762, 5.652711], [0.713015, 7.546382, 15.86831], [2.040717, 1.841395, 16.635747], [0.68323, 4.005095, 17.343146], [2.039022, 6.245614, 17.979074], [0.725939, 0.4663, 18.610938], [2.017817, 2.6741, 19.220207], [0.68718, 4.901271, 19.881944], [2.01576, 7.168601, 20.473863], [6.05137, 1.339603, 0.353089], [7.389265, 3.558901, 0.986359], [6.041546, 5.810817, 1.571883], [7.389265, -0.000821, 2.232455], [6.044322, 2.177373, 2.906116], [7.389265, 4.533136, 3.472108], [6.044585, 6.68371, 4.036524], [7.389265, 2.684925, 5.117606], [7.389265, 5.316803, 15.513258], [0.690161, 1.47752, 14.368866], [7.389265, 3.589993, 13.776686], [0.672942, 5.956152, 13.308229], [7.389265, 8.128154, 12.588755], [0.674396, 2.304159, 11.899063], [7.389265, 4.567803, 11.331379], [0.67112, 6.773895, 10.709832], [7.389265, 0.926732, 10.050059], [0.673376, 3.207631, 9.439266], [7.389265, 5.427618, 8.80093], [0.6723, 7.641942, 8.164686], [7.389265, 1.827773, 7.574613], [0.672321, 4.076045, 6.915882], [7.389265, 6.259643, 6.255375], [0.672455, 0.528762, 5.652711], [7.389265, 8.031385, 17.234896]]}, "relaxed_by_dft_angstrom": {"symbols": ["Rh", "Rh", "Rh", "Rh", "Rh", "Rh", "Rh", "Rh", "Rh", "Rh", "Rh", "Rh", "Rh", "Rh", "Rh", "Rh", "Rh", "Rh", "Rh", "Rh", "Rh", "Rh", "Rh", "Rh", "Rh", "Rh", "Rh", "Rh", "Rh", "Rh", "Rh", "Rh", "Rh", "Rh", "Rh", "Rh", "Rh", "Rh", "Rh", "Rh", "Rh", "Rh", "Rh", "Rh", "Rh", "Rh", "Rh", "Rh", "Rh", "Rh", "Rh", "Rh", "Rh", "Rh", "Rh", "Rh", "Rh", "Rh", "Rh", "Rh", "Rh", "Rh", "Rh", "Rh", "Rh", "Rh", "Rh", "Rh", "Rh", "Rh", "Rh", "Rh", "Rh", "Rh", "Rh", "Rh", "Rh", "Rh", "Rh", "Rh", "Rh", "Rh", "Rh", "Rh", "Rh", "Rh", "Rh", "Rh", "Rh", "Rh", "Rh", "Rh", "Rh", "Rh", "Rh", "Rh", "C"], "cell": [[8.060381, 0.0, 0.0], [0.0, 8.060381, 0.0], [0.0, 0.0, 20.782022]], "positions": [[3.359074, 7.570064, 16.055225], [4.683959, 1.853631, 16.626], [3.359074, 4.015295, 17.331425], [4.681551, 6.252985, 17.979266], [3.359074, 0.451343, 18.56182], [4.701374, 2.680813, 19.219368], [3.359074, 4.897074, 19.869887], [4.701235, 7.170485, 20.478343], [0.667021, 1.345369, 0.35346], [2.019296, 3.559662, 0.981225], [0.676888, 5.813562, 1.570689], [2.017842, 0.003829, 2.226905], [0.675402, 2.180825, 2.906202], [2.017494, 4.535857, 3.47604], [0.672522, 6.686701, 4.035206], [2.017024, 2.684392, 5.118143], [2.024117, 5.372682, 15.509341], [3.359074, 1.418049, 14.395572], [2.022869, 3.584399, 13.816036], [3.359074, 5.936224, 13.279035], [2.015312, 8.109704, 12.57971], [3.359074, 2.293582, 11.916599], [2.017101, 4.554466, 11.335994], [3.359074, 6.766513, 10.707603], [2.016117, 0.923448, 10.05105], [3.359074, 3.202655, 9.445242], [2.014949, 5.422897, 8.799321], [3.359074, 7.639172, 8.163779], [2.015593, 1.827825, 7.575529], [3.359074, 4.076873, 6.917889], [2.016746, 6.260356, 6.253534], [3.359074, 0.528647, 5.653105], [6.005857, 7.546263, 15.889065], [7.389265, 1.896826, 16.573267], [6.033103, 4.015567, 17.335312], [7.389265, 6.185112, 18.016799], [5.989276, 0.474489, 18.615946], [7.389265, 2.708225, 19.239635], [6.032042, 4.904653, 19.880392], [7.389265, 7.168601, 20.511083], [3.359074, 1.340718, 0.340616], [4.698852, 3.559662, 0.981225], [3.359074, 5.817341, 1.564079], [4.700306, 0.003829, 2.226905], [3.359074, 2.177753, 2.906814], [4.700654, 4.535857, 3.47604], [3.359074, 6.687923, 4.03179], [4.701124, 2.684392, 5.118143], [4.694031, 5.372682, 15.509341], [6.020998, 1.455866, 14.360733], [4.695279, 3.584399, 13.816036], [6.045519, 5.9375, 13.294987], [4.702836, 8.109704, 12.57971], [6.044336, 2.303445, 11.905416], [4.701048, 4.554466, 11.335994], [6.0475, 6.764875, 10.706034], [4.702031, 0.923448, 10.05105], [6.044848, 3.202791, 9.439484], [4.7032, 5.422897, 8.799321], [6.04569, 7.640647, 8.164071], [4.702556, 1.827825, 7.575529], [6.046208, 4.077135, 6.91386], [4.701403, 6.260356, 6.253534], [6.045904, 0.529704, 5.653397], [0.712292, 7.546263, 15.889065], [2.03419, 1.853631, 16.626], [0.685045, 4.015567, 17.335312], [2.036598, 6.252985, 17.979266], [0.728873, 0.474489, 18.615946], [2.016775, 2.680813, 19.219368], [0.686106, 4.904653, 19.880392], [2.016913, 7.170485, 20.478343], [6.051127, 1.345369, 0.35346], [7.389265, 3.56211, 0.987492], [6.041261, 5.813562, 1.570689], [7.389265, 0.001808, 2.233045], [6.042747, 2.180825, 2.906202], [7.389265, 4.536321, 3.472379], [6.045627, 6.686701, 4.035206], [7.389265, 2.685547, 5.116463], [7.389265, 5.333223, 15.501446], [0.69715, 1.455866, 14.360733], [7.389265, 3.572996, 13.79657], [0.67263, 5.9375, 13.294987], [7.389265, 8.113592, 12.584847], [0.673812, 2.303445, 11.905416], [7.389265, 4.556234, 11.329034], [0.670649, 6.764875, 10.706034], [7.389265, 0.924678, 10.051869], [0.6733, 3.202791, 9.439484], [7.389265, 5.423017, 8.798415], [0.672458, 7.640647, 8.164071], [7.389265, 1.827604, 7.5746], [0.67194, 4.077135, 6.91386], [7.389265, 6.261162, 6.254363], [0.672244, 0.529704, 5.653397], [7.389265, 8.046034, 17.246872]]}}, {"cell": "clean Σ5(100) twist boundary", "k_mesh": [4, 4, 2], "energy_eV": -641516.1895458375, "stress_GPa": [[0.8023, 0.0, -0.0], [0.0, 0.8023, -0.0], [-0.0, -0.0, -0.1472]], "total_site_moment_bohr_magnetons": 0.0, "start_made_by": "relaxation in the learned potential PET-OMat", "start_angstrom": {"symbols": ["Rh", "Rh", "Rh", "Rh", "Rh", "Rh", "Rh", "Rh", "Rh", "Rh", "Rh", "Rh", "Rh", "Rh", "Rh", "Rh", "Rh", "Rh", "Rh", "Rh", "Rh", "Rh", "Rh", "Rh", "Rh", "Rh", "Rh", "Rh", "Rh", "Rh", "Rh", "Rh", "Rh", "Rh", "Rh", "Rh", "Rh", "Rh", "Rh", "Rh", "Rh", "Rh", "Rh", "Rh", "Rh", "Rh", "Rh", "Rh", "Rh", "Rh", "Rh", "Rh", "Rh", "Rh", "Rh", "Rh", "Rh", "Rh", "Rh", "Rh", "Rh", "Rh", "Rh", "Rh", "Rh", "Rh", "Rh", "Rh", "Rh", "Rh", "Rh", "Rh", "Rh", "Rh", "Rh", "Rh", "Rh", "Rh", "Rh", "Rh", "Rh", "Rh", "Rh", "Rh", "Rh", "Rh", "Rh", "Rh", "Rh", "Rh", "Rh", "Rh", "Rh", "Rh", "Rh", "Rh", "Rh", "Rh", "Rh", "Rh"], "cell": [[8.060381, -2.686794, 0.0], [2.686794, 8.060381, 0.0], [0.0, 0.0, 19.503282]], "positions": [[8.083359, 2.701958, 15.791338], [2.668111, 2.695696, 15.791338], [2.692072, 5.36479, 15.791338], [8.062528, -2.67476, 15.519738], [8.059397, 0.032864, 15.791338], [9.422802, 4.045449, 17.599945], [4.035563, 4.025347, 17.599945], [6.715907, 1.372307, 17.599945], [1.328668, 1.352205, 17.599945], [1.345544, 4.042224, 17.627482], [0.002148, 0.012033, 0.010569], [8.048191, 0.004111, 0.010569], [8.054606, 2.713164, 0.010569], [2.696864, 2.68449, 0.010569], [2.703279, 5.393543, 0.010569], [1.328668, 1.352205, 1.924476], [1.345544, 4.042224, 1.896938], [9.422802, 4.045449, 1.924476], [4.035563, 4.025347, 1.924476], [6.715907, 1.372307, 1.924476], [2.668111, 2.695696, 3.733082], [2.692072, 5.36479, 3.733082], [5.375735, 2.698827, 4.004682], [8.059397, 0.032864, 3.733082], [8.083359, 2.701958, 3.733082], [2.972624, 6.206444, 13.484723], [7.778846, -0.80879, 13.484723], [7.241705, 2.98251, 13.484723], [9.405925, 1.35543, 13.756323], [3.509765, 2.415144, 13.484723], [7.537876, 1.098317, 11.676117], [1.602657, 2.174174, 11.676117], [9.148812, 3.22348, 11.676117], [3.213594, 4.299337, 11.676117], [5.375735, 2.698827, 11.64858], [9.405925, 1.35543, 9.76221], [3.480039, 2.423431, 9.76221], [2.964337, 6.176718, 9.76221], [7.787133, -0.779064, 9.76221], [7.271431, 2.974223, 9.76221], [3.213594, 4.299337, 7.848304], [8.062528, -2.67476, 7.875841], [7.537876, 1.098317, 7.848304], [1.602657, 2.174174, 7.848304], [9.148812, 3.22348, 7.848304], [7.778846, -0.80879, 6.039697], [7.241705, 2.98251, 6.039697], [9.405925, 1.35543, 5.768097], [3.509765, 2.415144, 6.039697], [2.972624, 6.206444, 6.039697], [2.709772, 0.015165, 15.791338], [8.041698, 5.382489, 15.791338], [5.378866, -0.008797, 15.791338], [5.375735, 2.698827, 15.519738], [5.372603, 5.406451, 15.791338], [4.049214, 1.358655, 17.599945], [6.722357, -1.34824, 17.599945], [4.029113, 6.745894, 17.599945], [6.702255, 4.038999, 17.599945], [4.032338, -1.331364, 17.627482], [5.375735, 2.698827, 0.010569], [5.361397, 5.377698, 0.010569], [2.681018, 0.026371, 0.010569], [8.070451, 5.371283, 0.010569], [5.390072, 0.019956, 0.010569], [6.702255, 4.038999, 1.924476], [4.032338, -1.331364, 1.896938], [4.049214, 1.358655, 1.924476], [6.722357, -1.34824, 1.924476], [4.029113, 6.745894, 1.924476], [8.041698, 5.382489, 3.733082], [5.378866, -0.008797, 3.733082], [8.062528, -2.67476, 4.004682], [5.372603, 5.406451, 3.733082], [2.709772, 0.015165, 3.733082], [5.659418, 0.832857, 13.484723], [5.092052, 4.564797, 13.484723], [1.868117, 0.295716, 13.484723], [4.032338, -1.331364, 13.756323], [8.883352, 5.101938, 13.484723], [4.851082, 6.471904, 11.676117], [6.976245, 4.860968, 11.676117], [3.775225, 0.536686, 11.676117], [5.900388, -1.07425, 11.676117], [8.062528, -2.67476, 11.64858], [4.032338, -1.331364, 9.76221], [8.853626, 5.110225, 9.76221], [5.65113, 0.803131, 9.76221], [5.100339, 4.594523, 9.76221], [1.897844, 0.287429, 9.76221], [5.900388, -1.07425, 7.848304], [5.375735, 2.698827, 7.875841], [4.851082, 6.471904, 7.848304], [6.976245, 4.860968, 7.848304], [3.775225, 0.536686, 7.848304], [5.092052, 4.564797, 6.039697], [1.868117, 0.295716, 6.039697], [4.032338, -1.331364, 5.768097], [8.883352, 5.101938, 6.039697], [5.659418, 0.832857, 6.039697]]}, "relaxed_by_dft_angstrom": {"symbols": ["Rh", "Rh", "Rh", "Rh", "Rh", "Rh", "Rh", "Rh", "Rh", "Rh", "Rh", "Rh", "Rh", "Rh", "Rh", "Rh", "Rh", "Rh", "Rh", "Rh", "Rh", "Rh", "Rh", "Rh", "Rh", "Rh", "Rh", "Rh", "Rh", "Rh", "Rh", "Rh", "Rh", "Rh", "Rh", "Rh", "Rh", "Rh", "Rh", "Rh", "Rh", "Rh", "Rh", "Rh", "Rh", "Rh", "Rh", "Rh", "Rh", "Rh", "Rh", "Rh", "Rh", "Rh", "Rh", "Rh", "Rh", "Rh", "Rh", "Rh", "Rh", "Rh", "Rh", "Rh", "Rh", "Rh", "Rh", "Rh", "Rh", "Rh", "Rh", "Rh", "Rh", "Rh", "Rh", "Rh", "Rh", "Rh", "Rh", "Rh", "Rh", "Rh", "Rh", "Rh", "Rh", "Rh", "Rh", "Rh", "Rh", "Rh", "Rh", "Rh", "Rh", "Rh", "Rh", "Rh", "Rh", "Rh", "Rh", "Rh"], "cell": [[8.060381, -2.686794, 0.0], [2.686794, 8.060381, 0.0], [0.0, 0.0, 19.503282]], "positions": [[8.09272, 2.694908, 15.78222], [2.65875, 2.702746, 15.78222], [2.685023, 5.35543, 15.78222], [8.062528, -2.674761, 15.528626], [8.066447, 0.042224, 15.78222], [9.417969, 4.045945, 17.601695], [4.03606, 4.030181, 17.601695], [6.71541, 1.367473, 17.601695], [1.333501, 1.351709, 17.601695], [1.345544, 4.042224, 17.639641], [0.002147, 0.012033, 0.010569], [8.04953, 7.3e-05, 0.010569], [8.050569, 2.711825, 0.010569], [2.700901, 2.685829, 0.010569], [2.701939, 5.397581, 0.010569], [1.333501, 1.351709, 1.922726], [1.345544, 4.042224, 1.884779], [9.417969, 4.045945, 1.922726], [4.03606, 4.030181, 1.922726], [6.71541, 1.367473, 1.922726], [2.65875, 2.702746, 3.7422], [2.685023, 5.35543, 3.7422], [5.375735, 2.698827, 3.995795], [8.066447, 0.042224, 3.7422], [8.09272, 2.694908, 3.7422], [2.9726, 6.218163, 13.493841], [7.778869, -0.820509, 13.493841], [7.229986, 2.982486, 13.493841], [9.405925, 1.35543, 13.747436], [3.521483, 2.415168, 13.493841], [7.535373, 1.094152, 11.674367], [1.606822, 2.171672, 11.674367], [9.144648, 3.225982, 11.674367], [3.216097, 4.303502, 11.674367], [5.375735, 2.698827, 11.63642], [9.405925, 1.35543, 9.76221], [3.477612, 2.426925, 9.76221], [2.960843, 6.174292, 9.76221], [7.790626, -0.776638, 9.76221], [7.273857, 2.970729, 9.76221], [3.216097, 4.303502, 7.850054], [8.062528, -2.674761, 7.888], [7.535373, 1.094152, 7.850054], [1.606822, 2.171672, 7.850054], [9.144648, 3.225982, 7.850054], [7.778869, -0.820509, 6.030579], [7.229986, 2.982486, 6.030579], [9.405925, 1.35543, 5.776985], [3.521483, 2.415168, 6.030579], [2.9726, 6.218163, 6.030579], [2.719132, 0.008115, 15.78222], [8.032337, 5.389539, 15.78222], [5.371816, -0.018158, 15.78222], [5.375735, 2.698827, 15.528626], [5.379654, 5.415812, 15.78222], [4.044381, 1.359152, 17.601695], [6.722853, -1.343407, 17.601695], [4.028616, 6.741061, 17.601695], [6.707088, 4.038502, 17.601695], [4.032338, -1.331364, 17.639641], [5.375735, 2.698827, 0.010569], [5.362737, 5.373661, 0.010569], [2.676981, 0.025032, 0.010569], [8.074489, 5.372622, 0.010569], [5.388733, 0.023993, 0.010569], [6.707088, 4.038502, 1.922726], [4.032338, -1.331364, 1.884779], [4.044381, 1.359152, 1.922726], [6.722853, -1.343407, 1.922726], [4.028616, 6.741061, 1.922726], [8.032337, 5.389539, 3.7422], [5.371816, -0.018158, 3.7422], [8.062528, -2.674761, 3.995795], [5.379654, 5.415812, 3.7422], [2.719132, 0.008115, 3.7422], [5.659394, 0.844576, 13.493841], [5.092076, 4.553078, 13.493841], [1.856399, 0.295693, 13.493841], [4.032338, -1.331364, 13.747436], [8.895071, 5.101961, 13.493841], [4.84858, 6.46774, 11.674367], [6.98041, 4.858465, 11.674367], [3.77106, 0.539189, 11.674367], [5.90289, -1.070086, 11.674367], [8.062528, -2.674761, 11.63642], [4.032338, -1.331364, 9.76221], [8.8512, 5.113719, 9.76221], [5.647637, 0.800705, 9.76221], [5.103833, 4.596949, 9.76221], [1.90027, 0.283935, 9.76221], [5.90289, -1.070086, 7.850054], [5.375735, 2.698827, 7.888], [4.84858, 6.46774, 7.850054], [6.98041, 4.858465, 7.850054], [3.77106, 0.539189, 7.850054], [5.092076, 4.553078, 6.030579], [1.856399, 0.295693, 6.030579], [4.032338, -1.331364, 5.776985], [8.895071, 5.101961, 6.030579], [5.659394, 0.844576, 6.030579]]}}, {"cell": "Σ5(100) twist boundary with one C", "site": "interstitial, with like sites only 2.62 Å apart, 5 neighbours at 1.98–2.06 Å and the next at 2.45", "energy_from_the_grain_eV": -0.542, "k_mesh": [4, 4, 2], "energy_eV": -641767.3391640428, "stress_GPa": [[-0.1876, -0.0122, -0.0702], [-0.0122, -0.1049, -0.2131], [-0.0702, -0.2131, -1.5602]], "total_site_moment_bohr_magnetons": 0.0, "start_made_by": "relaxation in the learned potential PET-OMat", "start_angstrom": {"symbols": ["Rh", "Rh", "Rh", "Rh", "Rh", "Rh", "Rh", "Rh", "Rh", "Rh", "Rh", "Rh", "Rh", "Rh", "Rh", "Rh", "Rh", "Rh", "Rh", "Rh", "Rh", "Rh", "Rh", "Rh", "Rh", "Rh", "Rh", "Rh", "Rh", "Rh", "Rh", "Rh", "Rh", "Rh", "Rh", "Rh", "Rh", "Rh", "Rh", "Rh", "Rh", "Rh", "Rh", "Rh", "Rh", "Rh", "Rh", "Rh", "Rh", "Rh", "Rh", "Rh", "Rh", "Rh", "Rh", "Rh", "Rh", "Rh", "Rh", "Rh", "Rh", "Rh", "Rh", "Rh", "Rh", "Rh", "Rh", "Rh", "Rh", "Rh", "Rh", "Rh", "Rh", "Rh", "Rh", "Rh", "Rh", "Rh", "Rh", "Rh", "Rh", "Rh", "Rh", "Rh", "Rh", "Rh", "Rh", "Rh", "Rh", "Rh", "Rh", "Rh", "Rh", "Rh", "Rh", "Rh", "Rh", "Rh", "Rh", "Rh", "C"], "cell": [[8.060381, -2.686794, 0.0], [2.686794, 8.060381, 0.0], [0.0, 0.0, 19.503282]], "positions": [[8.089468, 2.670561, 15.787448], [2.652086, 2.678338, 15.781136], [2.680355, 5.334838, 15.778739], [8.059169, -2.689694, 15.532727], [8.060589, 0.021613, 15.787594], [9.410242, 4.024777, 17.596707], [4.028323, 4.007911, 17.595827], [6.706126, 1.342606, 17.599233], [1.326949, 1.328043, 17.598498], [1.340515, 4.019335, 17.637321], [-0.011663, -0.013349, 0.007829], [8.032341, -0.031995, -0.000949], [8.045165, 2.679349, -0.007269], [2.696479, 2.658822, 0.001301], [2.693465, 5.371266, 0.006591], [1.327548, 1.3495, 1.896996], [1.330237, 4.010889, 1.852311], [9.372554, 4.018594, 1.89264], [4.032455, 3.972245, 1.892058], [6.701958, 1.339987, 1.915443], [2.657498, 2.660559, 3.740645], [2.607497, 5.263972, 3.746746], [5.370948, 2.679273, 3.999925], [8.066864, 0.041417, 3.738181], [8.069562, 2.668417, 3.73188], [2.98501, 6.243132, 13.506902], [7.791087, -0.798889, 13.497448], [7.241486, 3.012686, 13.507634], [9.416273, 1.37124, 13.753867], [3.535282, 2.44328, 13.497264], [7.549925, 1.120112, 11.69323], [1.620026, 2.201217, 11.687625], [9.157351, 3.254856, 11.689656], [3.225275, 4.330965, 11.686106], [5.394787, 2.728325, 11.646035], [9.41899, 1.391763, 9.777803], [3.492169, 2.463114, 9.777251], [2.972228, 6.206459, 9.774831], [7.804485, -0.743857, 9.777985], [7.282562, 2.996355, 9.791161], [3.225035, 4.350257, 7.860744], [8.072549, -2.646593, 7.912001], [7.547394, 1.127558, 7.866638], [1.622429, 2.224314, 7.87409], [9.142355, 3.254247, 7.870792], [7.791534, -0.778588, 6.056261], [7.24806, 3.010417, 6.036933], [9.411661, 1.380635, 5.806336], [3.540759, 2.458028, 6.046417], [3.071238, 6.299287, 6.012251], [2.712342, -0.01517, 15.786721], [8.023247, 5.365384, 15.779849], [5.363874, -0.038446, 15.776457], [5.37374, 2.688325, 15.531322], [5.372056, 5.400171, 15.787434], [4.036518, 1.333751, 17.596321], [6.716463, -1.367502, 17.594502], [4.021898, 6.720153, 17.60159], [6.695982, 4.014287, 17.59843], [4.027251, -1.356589, 17.636272], [5.370524, 2.672702, -0.002106], [5.354509, 5.347214, 0.011429], [2.670063, -0.001136, 0.013564], [8.064262, 5.351022, 0.004057], [5.376645, -0.000898, 0.005841], [6.697602, 4.005114, 1.900191], [4.04362, -1.360482, 1.868783], [4.038316, 1.324486, 1.908891], [6.714074, -1.366127, 1.918992], [4.012345, 6.714321, 1.867645], [8.009859, 5.354785, 3.749394], [5.366995, -0.043822, 3.752238], [7.983636, -2.612228, 4.01444], [5.385483, 5.36095, 3.775716], [2.726159, -0.004759, 3.787013], [5.671257, 0.869507, 13.506944], [5.100932, 4.576295, 13.495831], [1.869281, 0.32503, 13.504965], [4.040331, -1.315881, 13.750765], [8.909346, 5.129815, 13.49921], [4.859322, 6.49585, 11.687424], [6.99335, 4.889262, 11.68946], [3.784193, 0.569514, 11.686472], [5.915522, -1.0435, 11.688694], [8.079152, -2.646276, 11.648931], [4.052296, -1.297925, 9.784977], [8.870166, 5.139921, 9.780118], [5.662062, 0.831302, 9.781636], [5.114422, 4.629708, 9.779658], [1.915133, 0.316696, 9.778513], [5.916277, -1.036738, 7.873749], [5.39734, 2.725958, 7.911136], [4.883875, 6.49973, 7.892211], [7.005995, 4.88195, 7.883339], [3.796947, 0.581897, 7.880299], [5.132601, 4.567786, 6.091339], [1.897347, 0.369088, 6.101526], [4.071455, -1.311599, 5.821897], [8.890431, 5.137834, 6.063137], [5.670443, 0.875124, 6.036615], [3.957523, 6.694295, 4.234573]]}, "relaxed_by_dft_angstrom": {"symbols": ["Rh", "Rh", "Rh", "Rh", "Rh", "Rh", "Rh", "Rh", "Rh", "Rh", "Rh", "Rh", "Rh", "Rh", "Rh", "Rh", "Rh", "Rh", "Rh", "Rh", "Rh", "Rh", "Rh", "Rh", "Rh", "Rh", "Rh", "Rh", "Rh", "Rh", "Rh", "Rh", "Rh", "Rh", "Rh", "Rh", "Rh", "Rh", "Rh", "Rh", "Rh", "Rh", "Rh", "Rh", "Rh", "Rh", "Rh", "Rh", "Rh", "Rh", "Rh", "Rh", "Rh", "Rh", "Rh", "Rh", "Rh", "Rh", "Rh", "Rh", "Rh", "Rh", "Rh", "Rh", "Rh", "Rh", "Rh", "Rh", "Rh", "Rh", "Rh", "Rh", "Rh", "Rh", "Rh", "Rh", "Rh", "Rh", "Rh", "Rh", "Rh", "Rh", "Rh", "Rh", "Rh", "Rh", "Rh", "Rh", "Rh", "Rh", "Rh", "Rh", "Rh", "Rh", "Rh", "Rh", "Rh", "Rh", "Rh", "Rh", "C"], "cell": [[8.060381, -2.686794, 0.0], [2.686794, 8.060381, 0.0], [0.0, 0.0, 19.503282]], "positions": [[8.085582, 2.663748, 15.787298], [2.650694, 2.672735, 15.779479], [2.677542, 5.332083, 15.775931], [8.056635, -2.690963, 15.535518], [8.057243, 0.018411, 15.788079], [9.408582, 4.021601, 17.592421], [4.02545, 4.002984, 17.591899], [6.703451, 1.341621, 17.597945], [1.323384, 1.328258, 17.597347], [1.338894, 4.016304, 17.636747], [-0.013678, -0.015701, 0.004073], [8.028781, -0.034332, -0.002196], [8.04596, 2.675541, -0.009408], [2.696292, 2.658648, 0.002588], [2.69072, 5.368273, -0.000319], [1.328858, 1.344812, 1.8936], [1.331117, 4.015783, 1.858967], [9.37767, 4.017223, 1.888962], [4.028395, 3.979485, 1.890496], [6.701465, 1.340397, 1.916247], [2.658706, 2.659721, 3.738169], [2.615992, 5.28525, 3.742851], [5.36309, 2.686026, 4.001795], [8.073142, 0.039344, 3.734109], [8.063397, 2.673896, 3.726226], [2.988486, 6.245969, 13.50927], [7.795548, -0.795202, 13.495659], [7.245492, 3.017053, 13.509208], [9.419783, 1.372976, 13.74695], [3.535447, 2.447042, 13.495449], [7.551407, 1.123659, 11.694621], [1.621644, 2.20339, 11.684516], [9.158736, 3.257816, 11.690349], [3.226079, 4.333123, 11.68576], [5.395289, 2.730869, 11.649378], [9.418842, 1.392812, 9.775661], [3.494922, 2.461055, 9.777133], [2.971246, 6.206729, 9.777553], [7.805577, -0.73995, 9.779568], [7.277892, 2.996647, 9.794939], [3.226155, 4.344549, 7.871351], [8.075032, -2.642204, 7.916361], [7.550589, 1.127765, 7.861138], [1.622303, 2.21851, 7.87295], [9.140393, 3.255928, 7.877645], [7.788897, -0.779298, 6.053606], [7.256329, 3.014635, 6.033572], [9.413852, 1.382653, 5.803815], [3.539103, 2.461717, 6.044991], [3.044554, 6.272666, 6.052611], [2.707302, -0.018057, 15.787765], [8.021687, 5.361492, 15.776957], [5.361454, -0.038382, 15.775776], [5.371444, 2.687007, 15.534726], [5.3699, 5.397011, 15.787924], [4.034872, 1.331298, 17.597318], [6.71201, -1.369757, 17.594201], [4.019972, 6.718855, 17.59777], [6.694402, 4.012177, 17.598381], [4.025397, -1.359159, 17.632811], [5.371529, 2.669631, -0.001965], [5.354753, 5.344742, 0.003312], [2.668936, -0.002176, 0.006882], [8.063794, 5.350819, 0.000603], [5.373538, -0.001244, 0.005818], [6.694109, 4.006225, 1.89516], [4.037624, -1.362882, 1.870347], [4.037092, 1.321261, 1.909853], [6.716316, -1.369175, 1.91715], [4.016524, 6.712508, 1.854959], [8.011521, 5.35186, 3.74725], [5.372917, -0.04478, 3.750858], [7.988052, -2.622726, 4.014072], [5.378257, 5.357657, 3.761101], [2.72571, -0.005598, 3.775613], [5.674324, 0.870851, 13.509577], [5.102706, 4.580616, 13.49524], [1.875261, 0.328879, 13.504566], [4.042682, -1.313017, 13.747624], [8.912401, 5.134668, 13.498557], [4.861351, 6.498513, 11.688423], [6.994295, 4.892111, 11.69028], [3.787174, 0.569867, 11.687429], [5.918423, -1.041859, 11.68845], [8.082955, -2.643687, 11.649742], [4.054862, -1.296948, 9.785653], [8.871611, 5.141019, 9.781931], [5.6636, 0.833452, 9.78052], [5.115408, 4.629506, 9.78197], [1.917425, 0.318132, 9.778298], [5.918187, -1.034238, 7.87426], [5.400425, 2.726746, 7.905795], [4.883882, 6.501379, 7.896122], [7.006594, 4.882437, 7.884707], [3.796131, 0.581265, 7.879278], [5.13423, 4.574957, 6.093543], [1.898623, 0.367162, 6.09556], [4.078037, -1.309506, 5.815462], [8.889218, 5.142782, 6.064794], [5.671321, 0.875279, 6.032401], [3.959938, 6.696713, 4.307525]]}}, {"cell": "Σ5(100) twist boundary with one C", "site": "interstitial, 6 neighbours at 1.99–2.04 Å and the next at 3.35", "energy_from_the_grain_eV": -0.399, "k_mesh": [4, 4, 2], "energy_eV": -641767.1900431226, "stress_GPa": [[-0.6803, 0.0, -0.0], [0.0, -0.6803, -0.0], [-0.0, -0.0, -1.7513]], "total_site_moment_bohr_magnetons": 0.0, "start_made_by": "relaxation in the learned potential PET-OMat", "start_angstrom": {"symbols": ["Rh", "Rh", "Rh", "Rh", "Rh", "Rh", "Rh", "Rh", "Rh", "Rh", "Rh", "Rh", "Rh", "Rh", "Rh", "Rh", "Rh", "Rh", "Rh", "Rh", "Rh", "Rh", "Rh", "Rh", "Rh", "Rh", "Rh", "Rh", "Rh", "Rh", "Rh", "Rh", "Rh", "Rh", "Rh", "Rh", "Rh", "Rh", "Rh", "Rh", "Rh", "Rh", "Rh", "Rh", "Rh", "Rh", "Rh", "Rh", "Rh", "Rh", "Rh", "Rh", "Rh", "Rh", "Rh", "Rh", "Rh", "Rh", "Rh", "Rh", "Rh", "Rh", "Rh", "Rh", "Rh", "Rh", "Rh", "Rh", "Rh", "Rh", "Rh", "Rh", "Rh", "Rh", "Rh", "Rh", "Rh", "Rh", "Rh", "Rh", "Rh", "Rh", "Rh", "Rh", "Rh", "Rh", "Rh", "Rh", "Rh", "Rh", "Rh", "Rh", "Rh", "Rh", "Rh", "Rh", "Rh", "Rh", "Rh", "Rh", "C"], "cell": [[8.060381, -2.686794, 0.0], [2.686794, 8.060381, 0.0], [0.0, 0.0, 19.503282]], "positions": [[8.095659, 2.698521, 15.784767], [2.658867, 2.704837, 15.784767], [2.686514, 5.355659, 15.78531], [8.064057, -2.671909, 15.533934], [8.068012, 0.047698, 15.78531], [9.417938, 4.050039, 17.597533], [4.037161, 4.030944, 17.598942], [6.717366, 1.372413, 17.598942], [1.336589, 1.353318, 17.597533], [1.347073, 4.045076, 17.638706], [0.003676, 0.014885, -0.001286], [8.050838, 0.001572, 0.001466], [8.049936, 2.715846, 0.002802], [2.70459, 2.687512, 0.002802], [2.703688, 5.401786, 0.001466], [1.327654, 1.351618, 1.907128], [1.347073, 4.045076, 1.860979], [9.426873, 4.051739, 1.907128], [4.034798, 4.040274, 1.912622], [6.719729, 1.363084, 1.912622], [2.615599, 2.712037, 3.704496], [2.699902, 5.363589, 3.73937], [5.377263, 2.701679, 3.90066], [8.054624, 0.039769, 3.73937], [8.138927, 2.691321, 3.704496], [2.978298, 6.221756, 13.50603], [7.776228, -0.818399, 13.50603], [7.228647, 2.983857, 13.504786], [9.407454, 1.358282, 13.755603], [3.525878, 2.4195, 13.504786], [7.538506, 1.097587, 11.692384], [1.610081, 2.175258, 11.693896], [9.144445, 3.2281, 11.693896], [3.216021, 4.305771, 11.692384], [5.377263, 2.701679, 11.650769], [9.407454, 1.358282, 9.787718], [3.472601, 2.425453, 9.777921], [2.958961, 6.179488, 9.787463], [7.795564, -0.77613, 9.787463], [7.281925, 2.977904, 9.777921], [3.178638, 4.324174, 7.887126], [8.064057, -2.671909, 7.91431], [7.575889, 1.079183, 7.887126], [1.618765, 2.157797, 7.883791], [9.135761, 3.24556, 7.883791], [7.820523, -0.822962, 6.047091], [7.324245, 3.014569, 6.003382], [9.407454, 1.358282, 5.775705], [3.43028, 2.388788, 6.003382], [2.934002, 6.226319, 6.047091], [2.723283, 0.01093, 15.78531], [8.031243, 5.392428, 15.78531], [5.374106, -0.016718, 15.784767], [5.377263, 2.701679, 15.535438], [5.380421, 5.420075, 15.784767], [4.047998, 1.361577, 17.598942], [6.725624, -1.338995, 17.597533], [4.028902, 6.742353, 17.597533], [6.706527, 4.041781, 17.598942], [4.033866, -1.328512, 17.638706], [5.377263, 2.701679, 0.004659], [5.363096, 5.374351, 0.002802], [2.677157, 0.028104, 0.001466], [8.07737, 5.375253, 0.001466], [5.39143, 0.029006, 0.002802], [6.715857, 4.044144, 1.912622], [4.033866, -1.328512, 1.860979], [4.038668, 1.359213, 1.912622], [6.727324, -1.34793, 1.907128], [4.027201, 6.751287, 1.907128], [8.039172, 5.379039, 3.73937], [5.366905, -0.059985, 3.704496], [8.064057, -2.671909, 4.004057], [5.387622, 5.463342, 3.704496], [2.715353, 0.024318, 3.73937], [5.659442, 0.850294, 13.504786], [5.095085, 4.553063, 13.504786], [1.857187, 0.302714, 13.50603], [4.033866, -1.328512, 13.755603], [8.897341, 5.100643, 13.50603], [4.850842, 6.46886, 11.693896], [6.981356, 4.862921, 11.692384], [3.773171, 0.540436, 11.692384], [5.903684, -1.065503, 11.693896], [8.064057, -2.671909, 11.651933], [4.033866, -1.328512, 9.787718], [8.855072, 5.119981, 9.787463], [5.653488, 0.797018, 9.777921], [5.101039, 4.60634, 9.777921], [1.899454, 0.283376, 9.787463], [5.921144, -1.056819, 7.883791], [5.377263, 2.701679, 7.990765], [4.833382, 6.460177, 7.883791], [6.999759, 4.900304, 7.887126], [3.754768, 0.503054, 7.887126], [5.064373, 4.64866, 6.003382], [1.852624, 0.258418, 6.047091], [4.033866, -1.328512, 5.775705], [8.901903, 5.144939, 6.047091], [5.690154, 0.754697, 6.003382], [5.377263, 2.701679, 5.947189]]}, "relaxed_by_dft_angstrom": {"symbols": ["Rh", "Rh", "Rh", "Rh", "Rh", "Rh", "Rh", "Rh", "Rh", "Rh", "Rh", "Rh", "Rh", "Rh", "Rh", "Rh", "Rh", "Rh", "Rh", "Rh", "Rh", "Rh", "Rh", "Rh", "Rh", "Rh", "Rh", "Rh", "Rh", "Rh", "Rh", "Rh", "Rh", "Rh", "Rh", "Rh", "Rh", "Rh", "Rh", "Rh", "Rh", "Rh", "Rh", "Rh", "Rh", "Rh", "Rh", "Rh", "Rh", "Rh", "Rh", "Rh", "Rh", "Rh", "Rh", "Rh", "Rh", "Rh", "Rh", "Rh", "Rh", "Rh", "Rh", "Rh", "Rh", "Rh", "Rh", "Rh", "Rh", "Rh", "Rh", "Rh", "Rh", "Rh", "Rh", "Rh", "Rh", "Rh", "Rh", "Rh", "Rh", "Rh", "Rh", "Rh", "Rh", "Rh", "Rh", "Rh", "Rh", "Rh", "Rh", "Rh", "Rh", "Rh", "Rh", "Rh", "Rh", "Rh", "Rh", "Rh", "C"], "cell": [[8.060381, -2.686794, 0.0], [2.686794, 8.060381, 0.0], [0.0, 0.0, 19.503282]], "positions": [[8.094856, 2.699417, 15.784636], [2.65967, 2.70394, 15.784636], [2.68588, 5.356879, 15.785649], [8.064057, -2.671909, 15.539338], [8.068646, 0.046479, 15.785649], [9.417973, 4.04936, 17.597913], [4.036462, 4.030399, 17.597372], [6.718064, 1.372959, 17.597372], [1.336553, 1.353997, 17.597913], [1.347073, 4.045076, 17.638241], [0.003676, 0.014885, -0.001393], [8.050293, 0.001565, 0.000459], [8.049699, 2.716193, 0.000991], [2.704827, 2.687164, 0.000991], [2.704233, 5.401793, 0.000459], [1.327051, 1.352842, 1.907381], [1.347073, 4.045076, 1.862224], [9.427476, 4.050515, 1.907381], [4.035743, 4.04033, 1.908333], [6.718784, 1.363027, 1.908333], [2.615522, 2.714266, 3.701185], [2.701573, 5.366427, 3.741175], [5.377263, 2.701679, 3.902927], [8.052953, 0.03693, 3.741175], [8.139004, 2.689092, 3.701185], [2.978969, 6.221177, 13.507036], [7.775557, -0.81782, 13.507036], [7.230369, 2.982655, 13.505273], [9.407454, 1.358282, 13.753831], [3.524158, 2.420702, 13.505273], [7.538766, 1.098528, 11.693739], [1.609029, 2.176102, 11.694784], [9.145497, 3.227255, 11.694784], [3.21576, 4.30483, 11.693739], [5.377263, 2.701679, 11.653818], [9.407454, 1.358282, 9.787463], [3.473863, 2.427079, 9.780666], [2.959653, 6.180562, 9.788781], [7.794874, -0.777205, 9.788781], [7.280663, 2.976278, 9.780666], [3.180322, 4.321382, 7.886654], [8.064057, -2.671909, 7.912392], [7.574205, 1.081975, 7.886654], [1.621561, 2.156708, 7.885999], [9.132965, 3.24665, 7.885999], [7.824667, -0.817848, 6.050089], [7.335749, 3.020449, 6.004222], [9.407454, 1.358282, 5.773539], [3.418777, 2.382909, 6.004222], [2.929859, 6.221205, 6.050089], [2.722063, 0.010296, 15.785649], [8.032463, 5.393062, 15.785649], [5.375001, -0.015914, 15.784636], [5.377263, 2.701679, 15.537637], [5.379525, 5.419272, 15.784636], [4.048543, 1.360878, 17.597372], [6.724945, -1.339031, 17.597913], [4.029581, 6.742389, 17.597913], [6.705983, 4.04248, 17.597372], [4.033866, -1.328512, 17.638241], [5.377263, 2.701679, 0.001829], [5.362749, 5.374114, 0.000991], [2.677149, 0.028649, 0.000459], [8.077377, 5.374709, 0.000459], [5.391777, 0.029243, 0.000991], [6.715914, 4.043199, 1.908333], [4.033866, -1.328512, 1.862224], [4.038612, 1.360158, 1.908333], [6.7261, -1.348534, 1.907381], [4.028426, 6.751891, 1.907381], [8.042012, 5.377369, 3.741175], [5.364676, -0.060063, 3.701185], [8.064057, -2.671909, 3.99924], [5.38985, 5.46342, 3.701185], [2.712515, 0.025988, 3.741175], [5.658239, 0.848573, 13.505273], [5.096287, 4.554784, 13.505273], [1.857765, 0.303384, 13.507036], [4.033866, -1.328512, 13.753831], [8.896762, 5.099973, 13.507036], [4.851687, 6.469912, 11.694784], [6.980414, 4.863181, 11.693739], [3.774112, 0.540176, 11.693739], [5.90284, -1.066555, 11.694784], [8.064057, -2.671909, 11.652655], [4.033866, -1.328512, 9.787463], [8.856147, 5.119289, 9.788781], [5.651863, 0.798279, 9.780666], [5.102663, 4.605079, 9.780666], [1.89838, 0.284068, 9.788781], [5.922234, -1.054023, 7.885999], [5.377263, 2.701679, 7.978637], [4.832292, 6.45738, 7.885999], [6.996966, 4.89862, 7.886654], [3.75756, 0.504737, 7.886654], [5.058493, 4.660165, 6.004222], [1.857737, 0.254275, 6.050089], [4.033866, -1.328512, 5.773539], [8.89679, 5.149082, 6.050089], [5.696033, 0.743192, 6.004222], [5.377263, 2.701679, 5.94604]]}}, {"cell": "Σ5(100) twist boundary with one C", "site": "interstitial, 6 neighbours at 1.98–2.00 Å and the next at 3.36", "energy_from_the_grain_eV": -0.162, "k_mesh": [4, 4, 2], "energy_eV": -641766.9505424547, "stress_GPa": [[-0.8068, 0.0, -0.0], [0.0, -0.8068, -0.0], [-0.0, -0.0, -1.8023]], "total_site_moment_bohr_magnetons": 0.0, "start_made_by": "relaxation in the learned potential PET-OMat", "start_angstrom": {"symbols": ["Rh", "Rh", "Rh", "Rh", "Rh", "Rh", "Rh", "Rh", "Rh", "Rh", "Rh", "Rh", "Rh", "Rh", "Rh", "Rh", "Rh", "Rh", "Rh", "Rh", "Rh", "Rh", "Rh", "Rh", "Rh", "Rh", "Rh", "Rh", "Rh", "Rh", "Rh", "Rh", "Rh", "Rh", "Rh", "Rh", "Rh", "Rh", "Rh", "Rh", "Rh", "Rh", "Rh", "Rh", "Rh", "Rh", "Rh", "Rh", "Rh", "Rh", "Rh", "Rh", "Rh", "Rh", "Rh", "Rh", "Rh", "Rh", "Rh", "Rh", "Rh", "Rh", "Rh", "Rh", "Rh", "Rh", "Rh", "Rh", "Rh", "Rh", "Rh", "Rh", "Rh", "Rh", "Rh", "Rh", "Rh", "Rh", "Rh", "Rh", "Rh", "Rh", "Rh", "Rh", "Rh", "Rh", "Rh", "Rh", "Rh", "Rh", "Rh", "Rh", "Rh", "Rh", "Rh", "Rh", "Rh", "Rh", "Rh", "Rh", "C"], "cell": [[8.060381, -2.686794, 0.0], [2.686794, 8.060381, 0.0], [0.0, 0.0, 19.503282]], "positions": [[8.095, 2.698927, 15.79787], [2.660177, 2.703946, 15.79787], [2.686094, 5.35595, 15.80072], [8.064382, -2.672152, 15.548344], [8.069083, 0.046922, 15.80072], [9.419807, 4.049366, 17.612067], [4.037634, 4.031697, 17.612448], [6.717544, 1.371175, 17.612448], [1.33537, 1.353506, 17.612067], [1.347398, 4.044833, 17.650505], [0.004001, 0.014642, 0.014935], [8.051218, 0.002239, 0.014935], [8.052361, 2.715001, 0.014935], [2.702816, 2.687871, 0.014935], [2.703959, 5.400633, 0.014935], [1.33537, 1.353506, 1.921087], [1.347398, 4.044833, 1.882647], [9.419807, 4.049366, 1.921087], [4.037634, 4.031697, 1.920706], [6.717544, 1.371175, 1.920706], [2.660177, 2.703946, 3.735283], [2.686094, 5.35595, 3.732433], [5.377588, 2.701436, 3.988724], [8.069083, 0.046922, 3.732433], [8.095, 2.698927, 3.735283], [2.983458, 6.207796, 13.521161], [7.771718, -0.804924, 13.521161], [7.223125, 2.978447, 13.51643], [9.407779, 1.358039, 13.769888], [3.53205, 2.424425, 13.51643], [7.524749, 1.092538, 11.694652], [1.627054, 2.211345, 11.72055], [9.128123, 3.191527, 11.72055], [3.230429, 4.310333, 11.694652], [5.377588, 2.701436, 11.64382], [9.407779, 1.358039, 9.766576], [3.48212, 2.452537, 9.766576], [2.982506, 6.09145, 9.766576], [7.772669, -0.688578, 9.766576], [7.273056, 2.950335, 9.766576], [3.230429, 4.310333, 7.838502], [8.064382, -2.672152, 7.792795], [7.524749, 1.092538, 7.838502], [1.627054, 2.211345, 7.812604], [9.128123, 3.191527, 7.812604], [7.771718, -0.804924, 6.011992], [7.223125, 2.978447, 6.016723], [9.407779, 1.358039, 5.763266], [3.53205, 2.424425, 6.016723], [2.983458, 6.207796, 6.011992], [2.723074, 0.009941, 15.80072], [8.032102, 5.392931, 15.80072], [5.375079, -0.015975, 15.79787], [5.377588, 2.701436, 15.54443], [5.380099, 5.418847, 15.79787], [4.047327, 1.361481, 17.612448], [6.725518, -1.340782, 17.612067], [4.029657, 6.743654, 17.612067], [6.707849, 4.041391, 17.612448], [4.034191, -1.328755, 17.650505], [5.377588, 2.701436, 0.014935], [5.364023, 5.376208, 0.014935], [2.678392, 0.027807, 0.014935], [8.076785, 5.375065, 0.014935], [5.391154, 0.026664, 0.014935], [6.707849, 4.041391, 1.920706], [4.034191, -1.328755, 1.882647], [4.047327, 1.361481, 1.920706], [6.725518, -1.340782, 1.921087], [4.029657, 6.743654, 1.921087], [8.032102, 5.392931, 3.732433], [5.375079, -0.015975, 3.735283], [8.064382, -2.672152, 3.98481], [5.380099, 5.418847, 3.735283], [2.723074, 0.009941, 3.732433], [5.654599, 0.855899, 13.51643], [5.100579, 4.546973, 13.51643], [1.871229, 0.307307, 13.521161], [4.034191, -1.328755, 13.769888], [8.883949, 5.095565, 13.521161], [4.887497, 6.45197, 11.72055], [6.986487, 4.848596, 11.694652], [3.768691, 0.554276, 11.694652], [5.867679, -1.049098, 11.72055], [8.064382, -2.672152, 11.740358], [4.034191, -1.328755, 9.766576], [8.767602, 5.096518, 9.766576], [5.626487, 0.805969, 9.766576], [5.12869, 4.596903, 9.766576], [1.987575, 0.306354, 9.766576], [5.867679, -1.049098, 7.812604], [5.377588, 2.701436, 7.889332], [4.887497, 6.45197, 7.812604], [6.986487, 4.848596, 7.838502], [3.768691, 0.554276, 7.838502], [5.100579, 4.546973, 6.016723], [1.871229, 0.307307, 6.011992], [4.034191, -1.328755, 5.763266], [8.883949, 5.095565, 6.011992], [5.654599, 0.855899, 6.016723], [2.690795, 8.075023, 9.766576]]}, "relaxed_by_dft_angstrom": {"symbols": ["Rh", "Rh", "Rh", "Rh", "Rh", "Rh", "Rh", "Rh", "Rh", "Rh", "Rh", "Rh", "Rh", "Rh", "Rh", "Rh", "Rh", "Rh", "Rh", "Rh", "Rh", "Rh", "Rh", "Rh", "Rh", "Rh", "Rh", "Rh", "Rh", "Rh", "Rh", "Rh", "Rh", "Rh", "Rh", "Rh", "Rh", "Rh", "Rh", "Rh", "Rh", "Rh", "Rh", "Rh", "Rh", "Rh", "Rh", "Rh", "Rh", "Rh", "Rh", "Rh", "Rh", "Rh", "Rh", "Rh", "Rh", "Rh", "Rh", "Rh", "Rh", "Rh", "Rh", "Rh", "Rh", "Rh", "Rh", "Rh", "Rh", "Rh", "Rh", "Rh", "Rh", "Rh", "Rh", "Rh", "Rh", "Rh", "Rh", "Rh", "Rh", "Rh", "Rh", "Rh", "Rh", "Rh", "Rh", "Rh", "Rh", "Rh", "Rh", "Rh", "Rh", "Rh", "Rh", "Rh", "Rh", "Rh", "Rh", "Rh", "C"], "cell": [[8.060381, -2.686794, 0.0], [2.686794, 8.060381, 0.0], [0.0, 0.0, 19.503282]], "positions": [[8.093655, 2.70066, 15.797502], [2.661522, 2.702212, 15.797502], [2.686172, 5.358215, 15.802556], [8.064382, -2.672152, 15.551127], [8.069005, 0.044657, 15.802556], [9.419482, 4.048715, 17.614187], [4.036734, 4.031312, 17.613034], [6.718442, 1.37156, 17.613034], [1.335695, 1.354157, 17.614187], [1.347398, 4.044833, 17.649284], [0.004001, 0.014642, 0.014936], [8.051421, 0.002861, 0.014936], [8.052496, 2.715926, 0.014936], [2.70268, 2.686946, 0.014936], [2.703756, 5.400011, 0.014936], [1.335695, 1.354157, 1.918967], [1.347398, 4.044833, 1.883869], [9.419482, 4.048715, 1.918967], [4.036734, 4.031312, 1.920119], [6.718442, 1.37156, 1.920119], [2.661522, 2.702212, 3.735651], [2.686172, 5.358215, 3.730597], [5.377588, 2.701436, 3.980891], [8.069005, 0.044657, 3.730597], [8.093655, 2.70066, 3.735651], [2.984057, 6.206007, 13.520767], [7.77112, -0.803135, 13.520767], [7.225438, 2.976446, 13.514706], [9.407779, 1.358039, 13.77714], [3.529738, 2.426426, 13.514706], [7.524278, 1.093747, 11.693699], [1.626079, 2.213572, 11.720664], [9.129098, 3.1893, 11.720664], [3.230899, 4.309125, 11.693699], [5.377588, 2.701436, 11.643974], [9.407779, 1.358039, 9.766577], [3.481463, 2.454907, 9.766577], [2.982171, 6.092303, 9.766577], [7.773006, -0.689431, 9.766577], [7.273714, 2.947965, 9.766577], [3.230899, 4.309125, 7.839454], [8.064382, -2.672152, 7.789193], [7.524278, 1.093747, 7.839454], [1.626079, 2.213572, 7.812489], [9.129098, 3.1893, 7.812489], [7.77112, -0.803135, 6.012386], [7.225438, 2.976446, 6.018448], [9.407779, 1.358039, 5.756013], [3.529738, 2.426426, 6.018448], [2.984057, 6.206007, 6.012386], [2.720809, 0.010019, 15.802556], [8.034368, 5.392852, 15.802556], [5.376812, -0.014631, 15.797502], [5.377588, 2.701436, 15.552262], [5.378365, 5.417503, 15.797502], [4.047713, 1.360582, 17.613034], [6.724867, -1.340457, 17.614187], [4.03031, 6.743329, 17.614187], [6.707464, 4.04229, 17.613034], [4.034191, -1.328755, 17.649284], [5.377588, 2.701436, 0.014936], [5.363098, 5.376344, 0.014936], [2.679013, 0.027603, 0.014936], [8.076164, 5.375269, 0.014936], [5.392078, 0.026528, 0.014936], [6.707464, 4.04229, 1.920119], [4.034191, -1.328755, 1.883869], [4.047713, 1.360582, 1.920119], [6.724867, -1.340457, 1.918967], [4.03031, 6.743329, 1.918967], [8.034368, 5.392852, 3.730597], [5.376812, -0.014631, 3.735651], [8.064382, -2.672152, 3.982026], [5.378365, 5.417503, 3.735651], [2.720809, 0.010019, 3.730597], [5.652598, 0.853586, 13.514706], [5.102579, 4.549286, 13.514706], [1.873018, 0.307905, 13.520767], [4.034191, -1.328755, 13.77714], [8.882159, 5.094967, 13.520767], [4.889724, 6.452945, 11.720664], [6.985277, 4.848126, 11.693699], [3.7699, 0.554746, 11.693699], [5.865452, -1.050073, 11.720664], [8.064382, -2.672152, 11.74396], [4.034191, -1.328755, 9.766577], [8.768456, 5.096853, 9.766577], [5.624117, 0.80531, 9.766577], [5.13106, 4.597562, 9.766577], [1.986721, 0.306019, 9.766577], [5.865452, -1.050073, 7.812489], [5.377588, 2.701436, 7.889179], [4.889724, 6.452945, 7.812489], [6.985277, 4.848126, 7.839454], [3.7699, 0.554746, 7.839454], [5.102579, 4.549286, 6.018448], [1.873018, 0.307905, 6.012386], [4.034191, -1.328755, 5.756013], [8.882159, 5.094967, 6.012386], [5.652598, 0.853586, 6.018448], [2.690795, 8.075023, 9.766577]]}}], "run_times": ["r²SCAN equation of state in the DFT code (1 atoms): 7 s on 16 vCPUs (AMD EPYC).", "vibrations with the learned potential PET-OMat (108 atoms): 112 s on 16 vCPUs (AMD EPYC).", "search for sites, and vibrations, with the learned potential PET-OMat, 4 runs (88 to 108 atoms): 159 to 257 s each on 16 vCPUs (AMD EPYC, Intel Xeon).", "r²SCAN relaxation, 14 runs (88 to 109 atoms): 40 to 794 s each on 16 vCPUs (AMD EPYC, Intel Xeon).", "search for the boundary's structure with the learned potential PET-OMat, 3 runs (88 to 100 atoms): 59 to 96 s each on 16 vCPUs (AMD EPYC)."]}